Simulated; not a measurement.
{"material": "Hg in Ag at 650 K", "family": "solutes at the grain boundaries of a chip's metals", "design": {"metal": "Ag", "solute": "Hg", "kelvin": 650}, "subject": "A solute's segregation to high-angle grain boundaries of a metal", "method": "The DFT code: r²SCAN with PAW at 420 eV and Gaussian smearing of 0.2 eV, extrapolated to none, with spin where the host is Ni, and a starting spin on solutes that may keep one. One solute lies in a cube of 108 atoms, or at one of three high-angle boundaries in a periodic bicrystal of 88 to 100. The learned potential PET-OMat (or PET-MAD, for O and F in Ni) picks up to four sites at each, and DFT relaxes them. The boundaries' widths, the harmonic vibrations and the thermal expansion come from such a potential. White and Coghlan's isotherm combines the sites. Each energy is corrected, from DFT's stress, for the strain that the cell would release if the grain could swell or the boundary widen. The boundary's stiffness is the potential's.", "check_against_measurements": {"summary": "Fourteen pairs, eleven in Cu or Ni and one each in Al, Pt and Nb, were compared with tracer diffusion, Auger spectra, microanalysis and boundary energies (among them Divinski and co-workers' on Ag, Bi, Ge and Ni in Cu), whose methods can differ by 0.3 eV, and by 0.9 for Fe in Cu. The change between two solutes, which was tested only in Cu and Ni, was 0.28 eV off, against 0.46 for predicting no change (in Cu alone, 0.27 against 0.34), with 17 of 18 large changes in the right direction, and our values were on average 0.2 eV too strong, and up to 0.5, or 0.7 for Co in Nb, a metal that isn't offered because one of our boundaries in it is unsound. The measured values were about 0.6 of ours, so the error grows with the strength, and none stronger than −1.1 eV was checked outside Fe. In Fe, which isn't offered, ten pairs did worse than predicting no change (0.55 against 0.35). Six more pairs, whose measurements are probably only bounds, came out 0.2 to 0.7 eV stronger than those, and nothing checks a solute in Ag, the deepest site or the added volume. The clean boundaries' energies, which the reports print, failed a check against hot metals (0.92 J/m² in Cu, against 0.63).", "properties": {"free energy of segregation to the boundaries": {"bar": "missed, with an error in a change of 0.28 eV on the fourteen pairs that we picked after seeing the measurements and before calculating, which is just at the bar and beats the 0.46 of predicting no change, and of 0.47 eV, with 12 of 18 large changes in the right direction, under the rules as first written, where predicting no change gives 0.39", "least_change_taken_as_resolved": "0.55 eV"}}, "failed": {"a clean boundary's energy": "an error in a change of 0.60 in the logarithm, against a bar of 0.30 and 0.50 for predicting no change"}}, "limits": "Three ordered boundaries stand for a polycrystal's. The sites fill independently, so solutes neither attract nor repel one another, beyond their own images 7 to 10 Å away. Whether the solute would dissolve or precipitate isn't tested. A site is set aside if the boundary rebuilds around it and stays so without the solute. In the small cell one grain can slide about 1 Å towards a solute. Such sites are kept, and their number is rough. A solute with no preference comes out near −0.05 eV, since the sites that are counted can make several monolayers. A solute with spin starts from one state in each cell, and no lower one is sought. In test cells of non-magnetic metals, of which only Cu's had a grain boundary, other starts lowered none by more than 0.13 eV, except Co in Au (0.7 eV).", "values": [{"property": "volume that one dissolved atom adds", "value": 4.005, "unit": "Å³"}, {"property": "free energy of segregation to the boundaries", "value": -0.141, "unit": "eV"}, {"property": "segregation energy at the deepest site that was calculated", "value": -0.223, "unit": "eV"}], "free_energy_of_segregation_eV_by_kelvin": {"400": -0.148, "500": -0.144, "600": -0.141, "700": -0.14, "800": -0.139, "900": -0.139}, "report": "Ag is fcc here, with a = 4.105 Å and a bulk modulus of 102 GPa.\nIn the grain, Hg (in place of one Ag, 12 neighbours at 2.93 Å and the next at 4.11) changes the volume by +4.01 Å³, or +23% of one Ag atom's. The learned potential PET-OMat relaxed that cell, and r²SCAN's forces on it were too small to ask for a further step.\nThe energy to move one Hg from the grain to each site, without vibrations, so that a negative one attracts it. The learned potential PET-OMat picked and first relaxed these sites, and r²SCAN in the DFT code relaxed them further wherever its forces asked for that. A site's number names a place in that clean boundary, and is the same for every solute in this metal. Its count can take in other sites that are nearly alike.\n  Σ5(210) tilt, clean 0.58 J/m² at 0 K:\n    -0.22 eV, counted as 5.3 sites/nm² (in place of one Ag, 0.0 Å from site 3, 12 neighbours at 3.00–3.11 Å and the next at 4.10)\n    -0.17 eV, counted as 10.6 sites/nm² (in place of one Ag, 0.0 Å from site 1, with like sites only 2.62 Å apart, 10 neighbours at 2.64–3.11 Å and the next at 3.96)\n    -0.13 eV, counted as 10.6 sites/nm² (in place of one Ag, 0.1 Å from site 2, 11 neighbours at 2.84–3.17 Å and the next at 3.73)\n    +0.15 eV, counted as 5.3 sites/nm² (interstitial, 10 neighbours at 2.65–3.08 Å and the next at 3.71)\n  Σ9(221) tilt, clean 0.45 J/m² at 0 K:\n    -0.09 eV, counted as 7.9 sites/nm² (in place of one Ag, 0.0 Å from site 1, with like sites only 2.90 Å apart, 10 neighbours at 2.77–2.93 Å and the next at 3.98)\n    -0.04 eV, counted as 7.9 sites/nm² (in place of one Ag, 0.1 Å from site 3, with like sites only 2.90 Å apart, 10 neighbours at 2.75–2.97 Å and the next at 3.48)\n    -0.04 eV, counted as 7.9 sites/nm² (in place of one Ag, 0.1 Å from site 4, with like sites only 2.90 Å apart, 11 neighbours at 2.87–3.02 Å and the next at 3.58)\n  Σ5(100) twist, clean 0.47 J/m² at 0 K:\n    -0.19 eV, counted as 4.7 sites/nm² (in place of one Ag, 0.0 Å from site 2, 12 neighbours at 3.00–3.08 Å and the next at 4.05)\n    -0.16 eV, counted as 19.0 sites/nm² (in place of one Ag, 0.1 Å from site 1, with like sites only 2.71 Å apart, 10 neighbours at 2.73–3.07 Å and the next at 3.62)\n    -0.02 eV, counted as 19.0 sites/nm² (in place of one Ag, 0.0 Å from site 3, with like sites only 2.85 Å apart, 12 neighbours at 2.87–3.06 Å and the next at 4.01)\nTo the three boundaries together, at 650 K and a quarter of a monolayer, the free energy of segregation is -0.14 eV. It would be -0.19 without the vibrations and thermal expansion, which are the learned potential's, on the structures that it relaxed.", "cells": [{"cell": "clean grain", "dft_version": "0.2.0", "k_mesh": [6, 6, 6], "energy_eV": -821225.5032094361, "stress_GPa": [[0.0319, -0.0, 0.0], [-0.0, 0.0319, -0.0], [0.0, -0.0, 0.0319]], "total_site_moment_bohr_magnetons": 0.0, "start_made_by": "the ideal lattice", "start_angstrom": {"symbols": ["Ag", "Ag", "Ag", "Ag", "Ag", "Ag", "Ag", "Ag", "Ag", "Ag", "Ag", "Ag", "Ag", "Ag", "Ag", "Ag", "Ag", "Ag", "Ag", "Ag", "Ag", "Ag", "Ag", "Ag", "Ag", "Ag", "Ag", "Ag", "Ag", "Ag", "Ag", "Ag", "Ag", "Ag", "Ag", "Ag", "Ag", "Ag", "Ag", "Ag", "Ag", "Ag", "Ag", "Ag", "Ag", "Ag", "Ag", "Ag", "Ag", "Ag", "Ag", "Ag", "Ag", "Ag", "Ag", "Ag", "Ag", "Ag", "Ag", "Ag", "Ag", "Ag", "Ag", "Ag", "Ag", "Ag", "Ag", "Ag", "Ag", "Ag", "Ag", "Ag", "Ag", "Ag", "Ag", "Ag", "Ag", "Ag", "Ag", "Ag", "Ag", "Ag", "Ag", "Ag", "Ag", "Ag", "Ag", "Ag", "Ag", "Ag", "Ag", "Ag", "Ag", "Ag", "Ag", "Ag", "Ag", "Ag", "Ag", "Ag", "Ag", "Ag", "Ag", "Ag", "Ag", "Ag", "Ag", "Ag"], "cell": [[12.3144, 0.0, 0.0], [0.0, 12.3144, 0.0], [0.0, 0.0, 12.3144]], "positions": [[0.0, 0.0, 0.0], [0.0, 2.0524, 2.0524], [2.0524, 0.0, 2.0524], [2.0524, 2.0524, 0.0], [0.0, 0.0, 4.1048], [0.0, 2.0524, 6.1572], [2.0524, 0.0, 6.1572], [2.0524, 2.0524, 4.1048], [0.0, 0.0, 8.2096], [0.0, 2.0524, 10.262], [2.0524, 0.0, 10.262], [2.0524, 2.0524, 8.2096], [0.0, 4.1048, 0.0], [0.0, 6.1572, 2.0524], [2.0524, 4.1048, 2.0524], [2.0524, 6.1572, 0.0], [0.0, 4.1048, 4.1048], [0.0, 6.1572, 6.1572], [2.0524, 4.1048, 6.1572], [2.0524, 6.1572, 4.1048], [0.0, 4.1048, 8.2096], [0.0, 6.1572, 10.262], [2.0524, 4.1048, 10.262], [2.0524, 6.1572, 8.2096], [0.0, 8.2096, 0.0], [0.0, 10.262, 2.0524], [2.0524, 8.2096, 2.0524], [2.0524, 10.262, 0.0], [0.0, 8.2096, 4.1048], [0.0, 10.262, 6.1572], [2.0524, 8.2096, 6.1572], [2.0524, 10.262, 4.1048], [0.0, 8.2096, 8.2096], [0.0, 10.262, 10.262], [2.0524, 8.2096, 10.262], [2.0524, 10.262, 8.2096], [4.1048, 0.0, 0.0], [4.1048, 2.0524, 2.0524], [6.1572, 0.0, 2.0524], [6.1572, 2.0524, 0.0], [4.1048, 0.0, 4.1048], [4.1048, 2.0524, 6.1572], [6.1572, 0.0, 6.1572], [6.1572, 2.0524, 4.1048], [4.1048, 0.0, 8.2096], [4.1048, 2.0524, 10.262], [6.1572, 0.0, 10.262], [6.1572, 2.0524, 8.2096], [4.1048, 4.1048, 0.0], [4.1048, 6.1572, 2.0524], [6.1572, 4.1048, 2.0524], [6.1572, 6.1572, 0.0], [4.1048, 4.1048, 4.1048], [4.1048, 6.1572, 6.1572], [6.1572, 4.1048, 6.1572], [6.1572, 6.1572, 4.1048], [4.1048, 4.1048, 8.2096], [4.1048, 6.1572, 10.262], [6.1572, 4.1048, 10.262], [6.1572, 6.1572, 8.2096], [4.1048, 8.2096, 0.0], [4.1048, 10.262, 2.0524], [6.1572, 8.2096, 2.0524], [6.1572, 10.262, 0.0], [4.1048, 8.2096, 4.1048], [4.1048, 10.262, 6.1572], [6.1572, 8.2096, 6.1572], [6.1572, 10.262, 4.1048], [4.1048, 8.2096, 8.2096], [4.1048, 10.262, 10.262], [6.1572, 8.2096, 10.262], [6.1572, 10.262, 8.2096], [8.2096, 0.0, 0.0], [8.2096, 2.0524, 2.0524], [10.262, 0.0, 2.0524], [10.262, 2.0524, 0.0], [8.2096, 0.0, 4.1048], [8.2096, 2.0524, 6.1572], [10.262, 0.0, 6.1572], [10.262, 2.0524, 4.1048], [8.2096, 0.0, 8.2096], [8.2096, 2.0524, 10.262], [10.262, 0.0, 10.262], [10.262, 2.0524, 8.2096], [8.2096, 4.1048, 0.0], [8.2096, 6.1572, 2.0524], [10.262, 4.1048, 2.0524], [10.262, 6.1572, 0.0], [8.2096, 4.1048, 4.1048], [8.2096, 6.1572, 6.1572], [10.262, 4.1048, 6.1572], [10.262, 6.1572, 4.1048], [8.2096, 4.1048, 8.2096], [8.2096, 6.1572, 10.262], [10.262, 4.1048, 10.262], [10.262, 6.1572, 8.2096], [8.2096, 8.2096, 0.0], [8.2096, 10.262, 2.0524], [10.262, 8.2096, 2.0524], [10.262, 10.262, 0.0], [8.2096, 8.2096, 4.1048], [8.2096, 10.262, 6.1572], [10.262, 8.2096, 6.1572], [10.262, 10.262, 4.1048], [8.2096, 8.2096, 8.2096], [8.2096, 10.262, 10.262], [10.262, 8.2096, 10.262], [10.262, 10.262, 8.2096]]}, "relaxed_by_dft_angstrom": {"symbols": ["Ag", "Ag", "Ag", "Ag", "Ag", "Ag", "Ag", "Ag", "Ag", "Ag", "Ag", "Ag", "Ag", "Ag", "Ag", "Ag", "Ag", "Ag", "Ag", "Ag", "Ag", "Ag", "Ag", "Ag", "Ag", "Ag", "Ag", "Ag", "Ag", "Ag", "Ag", "Ag", "Ag", "Ag", "Ag", "Ag", "Ag", "Ag", "Ag", "Ag", "Ag", "Ag", "Ag", "Ag", "Ag", "Ag", "Ag", "Ag", "Ag", "Ag", "Ag", "Ag", "Ag", "Ag", "Ag", "Ag", "Ag", "Ag", "Ag", "Ag", "Ag", "Ag", "Ag", "Ag", "Ag", "Ag", "Ag", "Ag", "Ag", "Ag", "Ag", "Ag", "Ag", "Ag", "Ag", "Ag", "Ag", "Ag", "Ag", "Ag", "Ag", "Ag", "Ag", "Ag", "Ag", "Ag", "Ag", "Ag", "Ag", "Ag", "Ag", "Ag", "Ag", "Ag", "Ag", "Ag", "Ag", "Ag", "Ag", "Ag", "Ag", "Ag", "Ag", "Ag", "Ag", "Ag", "Ag", "Ag"], "cell": [[12.3144, 0.0, 0.0], [0.0, 12.3144, 0.0], [0.0, 0.0, 12.3144]], "positions": [[0.0, 0.0, 0.0], [0.0, 2.0524, 2.0524], [2.0524, 0.0, 2.0524], [2.0524, 2.0524, 0.0], [0.0, 0.0, 4.1048], [0.0, 2.0524, 6.1572], [2.0524, 0.0, 6.1572], [2.0524, 2.0524, 4.1048], [0.0, 0.0, 8.2096], [0.0, 2.0524, 10.262], [2.0524, 0.0, 10.262], [2.0524, 2.0524, 8.2096], [0.0, 4.1048, 0.0], [0.0, 6.1572, 2.0524], [2.0524, 4.1048, 2.0524], [2.0524, 6.1572, 0.0], [0.0, 4.1048, 4.1048], [0.0, 6.1572, 6.1572], [2.0524, 4.1048, 6.1572], [2.0524, 6.1572, 4.1048], [0.0, 4.1048, 8.2096], [0.0, 6.1572, 10.262], [2.0524, 4.1048, 10.262], [2.0524, 6.1572, 8.2096], [0.0, 8.2096, 0.0], [0.0, 10.262, 2.0524], [2.0524, 8.2096, 2.0524], [2.0524, 10.262, 0.0], [0.0, 8.2096, 4.1048], [0.0, 10.262, 6.1572], [2.0524, 8.2096, 6.1572], [2.0524, 10.262, 4.1048], [0.0, 8.2096, 8.2096], [0.0, 10.262, 10.262], [2.0524, 8.2096, 10.262], [2.0524, 10.262, 8.2096], [4.1048, 0.0, 0.0], [4.1048, 2.0524, 2.0524], [6.1572, 0.0, 2.0524], [6.1572, 2.0524, 0.0], [4.1048, 0.0, 4.1048], [4.1048, 2.0524, 6.1572], [6.1572, 0.0, 6.1572], [6.1572, 2.0524, 4.1048], [4.1048, 0.0, 8.2096], [4.1048, 2.0524, 10.262], [6.1572, 0.0, 10.262], [6.1572, 2.0524, 8.2096], [4.1048, 4.1048, 0.0], [4.1048, 6.1572, 2.0524], [6.1572, 4.1048, 2.0524], [6.1572, 6.1572, 0.0], [4.1048, 4.1048, 4.1048], [4.1048, 6.1572, 6.1572], [6.1572, 4.1048, 6.1572], [6.1572, 6.1572, 4.1048], [4.1048, 4.1048, 8.2096], [4.1048, 6.1572, 10.262], [6.1572, 4.1048, 10.262], [6.1572, 6.1572, 8.2096], [4.1048, 8.2096, 0.0], [4.1048, 10.262, 2.0524], [6.1572, 8.2096, 2.0524], [6.1572, 10.262, 0.0], [4.1048, 8.2096, 4.1048], [4.1048, 10.262, 6.1572], [6.1572, 8.2096, 6.1572], [6.1572, 10.262, 4.1048], [4.1048, 8.2096, 8.2096], [4.1048, 10.262, 10.262], [6.1572, 8.2096, 10.262], [6.1572, 10.262, 8.2096], [8.2096, 0.0, 0.0], [8.2096, 2.0524, 2.0524], [10.262, 0.0, 2.0524], [10.262, 2.0524, 0.0], [8.2096, 0.0, 4.1048], [8.2096, 2.0524, 6.1572], [10.262, 0.0, 6.1572], [10.262, 2.0524, 4.1048], [8.2096, 0.0, 8.2096], [8.2096, 2.0524, 10.262], [10.262, 0.0, 10.262], [10.262, 2.0524, 8.2096], [8.2096, 4.1048, 0.0], [8.2096, 6.1572, 2.0524], [10.262, 4.1048, 2.0524], [10.262, 6.1572, 0.0], [8.2096, 4.1048, 4.1048], [8.2096, 6.1572, 6.1572], [10.262, 4.1048, 6.1572], [10.262, 6.1572, 4.1048], [8.2096, 4.1048, 8.2096], [8.2096, 6.1572, 10.262], [10.262, 4.1048, 10.262], [10.262, 6.1572, 8.2096], [8.2096, 8.2096, 0.0], [8.2096, 10.262, 2.0524], [10.262, 8.2096, 2.0524], [10.262, 10.262, 0.0], [8.2096, 8.2096, 4.1048], [8.2096, 10.262, 6.1572], [10.262, 8.2096, 6.1572], [10.262, 10.262, 4.1048], [8.2096, 8.2096, 8.2096], [8.2096, 10.262, 10.262], [10.262, 8.2096, 10.262], [10.262, 10.262, 8.2096]]}}, {"cell": "grain with one Hg", "site": "in place of one Ag, 12 neighbours at 2.93 Å and the next at 4.11", "energy_from_the_grain_eV": 0.0, "k_mesh": [6, 6, 6], "energy_eV": -827449.3416110385, "stress_GPa": [[-0.1873, -0.0, -0.0], [-0.0, -0.1873, -0.0], [-0.0, -0.0, -0.1873]], "total_site_moment_bohr_magnetons": 0.0, "start_made_by": "relaxation in the learned potential PET-OMat", "start_angstrom": {"symbols": ["Hg", "Ag", "Ag", "Ag", "Ag", "Ag", "Ag", "Ag", "Ag", "Ag", "Ag", "Ag", "Ag", "Ag", "Ag", "Ag", "Ag", "Ag", "Ag", "Ag", "Ag", "Ag", "Ag", "Ag", "Ag", "Ag", "Ag", "Ag", "Ag", "Ag", "Ag", "Ag", "Ag", "Ag", "Ag", "Ag", "Ag", "Ag", "Ag", "Ag", "Ag", "Ag", "Ag", "Ag", "Ag", "Ag", "Ag", "Ag", "Ag", "Ag", "Ag", "Ag", "Ag", "Ag", "Ag", "Ag", "Ag", "Ag", "Ag", "Ag", "Ag", "Ag", "Ag", "Ag", "Ag", "Ag", "Ag", "Ag", "Ag", "Ag", "Ag", "Ag", "Ag", "Ag", "Ag", "Ag", "Ag", "Ag", "Ag", "Ag", "Ag", "Ag", "Ag", "Ag", "Ag", "Ag", "Ag", "Ag", "Ag", "Ag", "Ag", "Ag", "Ag", "Ag", "Ag", "Ag", "Ag", "Ag", "Ag", "Ag", "Ag", "Ag", "Ag", "Ag", "Ag", "Ag", "Ag", "Ag"], "cell": [[12.3144, 0.0, 0.0], [0.0, 12.3144, 0.0], [0.0, 0.0, 12.3144]], "positions": [[0.001141, 0.002503, 0.005775], [0.001141, 2.077128, 2.0804], [2.075766, 0.002503, 2.0804], [2.075766, 2.077128, 0.005775], [0.001141, 0.002503, 4.118418], [0.001141, 2.057319, 6.162975], [2.055958, 0.002503, 6.162975], [2.057173, 2.058535, 4.116016], [0.001141, 0.002503, 8.207532], [0.001141, 2.077128, 10.24555], [2.075766, 0.002503, 10.24555], [2.057173, 2.058535, 8.209934], [0.001141, 4.115146, 0.005775], [0.001141, 6.159703, 2.060591], [2.057173, 4.112744, 2.061807], [2.055958, 6.159703, 0.005775], [0.001141, 4.113172, 4.116444], [0.001141, 6.159703, 6.162975], [2.055545, 4.109256, 6.162975], [2.055545, 6.159703, 4.112528], [0.001141, 4.113172, 8.209506], [0.001141, 6.159703, 10.265359], [2.057173, 4.112744, 10.264143], [2.055545, 6.159703, 8.213422], [0.001141, 8.20426, 0.005775], [0.001141, 10.242278, 2.0804], [2.057173, 8.206662, 2.061807], [2.075766, 10.242278, 0.005775], [0.001141, 8.206234, 4.116444], [0.001141, 10.262087, 6.162975], [2.055545, 8.210151, 6.162975], [2.057173, 10.260871, 4.116016], [0.001141, 8.206234, 8.209506], [0.001141, 10.242278, 10.24555], [2.057173, 8.206662, 10.264143], [2.057173, 10.260871, 8.209934], [4.113784, 0.002503, 0.005775], [4.111383, 2.058535, 2.061807], [6.158341, 0.002503, 2.060591], [6.158341, 2.057319, 0.005775], [4.111811, 0.002503, 4.116444], [4.107894, 2.056907, 6.162975], [6.158341, 0.002503, 6.162975], [6.158341, 2.056907, 4.112528], [4.111811, 0.002503, 8.209506], [4.111383, 2.058535, 10.264143], [6.158341, 0.002503, 10.265359], [6.158341, 2.056907, 8.213422], [4.111811, 4.113172, 0.005775], [4.107894, 6.159703, 2.060179], [6.158341, 4.109256, 2.060179], [6.158341, 6.159703, 0.005775], [4.10793, 4.109292, 4.112564], [4.107198, 6.159703, 6.162975], [6.158341, 4.10856, 6.162975], [6.158341, 6.159703, 4.111832], [4.10793, 4.109292, 8.213387], [4.107894, 6.159703, 10.265772], [6.158341, 4.109256, 10.265772], [6.158341, 6.159703, 8.214118], [4.111811, 8.206234, 0.005775], [4.111383, 10.260871, 2.061807], [6.158341, 8.210151, 2.060179], [6.158341, 10.262087, 0.005775], [4.10793, 8.210115, 4.112564], [4.107894, 10.2625, 6.162975], [6.158341, 8.210846, 6.162975], [6.158341, 10.2625, 4.112528], [4.10793, 8.210115, 8.213387], [4.111383, 10.260871, 10.264143], [6.158341, 8.210151, 10.265772], [6.158341, 10.2625, 8.213422], [8.202899, 0.002503, 0.005775], [8.2053, 2.058535, 2.061807], [10.240917, 0.002503, 2.0804], [10.240917, 2.077128, 0.005775], [8.204872, 0.002503, 4.116444], [8.208789, 2.056907, 6.162975], [10.260725, 0.002503, 6.162975], [10.25951, 2.058535, 4.116016], [8.204872, 0.002503, 8.209506], [8.2053, 2.058535, 10.264143], [10.240917, 0.002503, 10.24555], [10.25951, 2.058535, 8.209934], [8.204872, 4.113172, 0.005775], [8.208789, 6.159703, 2.060179], [10.25951, 4.112744, 2.061807], [10.260725, 6.159703, 0.005775], [8.208753, 4.109292, 4.112564], [8.209485, 6.159703, 6.162975], [10.261138, 4.109256, 6.162975], [10.261138, 6.159703, 4.112528], [8.208753, 4.109292, 8.213387], [8.208789, 6.159703, 10.265772], [10.25951, 4.112744, 10.264143], [10.261138, 6.159703, 8.213422], [8.204872, 8.206234, 0.005775], [8.2053, 10.260871, 2.061807], [10.25951, 8.206662, 2.061807], [10.240917, 10.242278, 0.005775], [8.208753, 8.210115, 4.112564], [8.208789, 10.2625, 6.162975], [10.261138, 8.210151, 6.162975], [10.25951, 10.260871, 4.116016], [8.208753, 8.210115, 8.213387], [8.2053, 10.260871, 10.264143], [10.25951, 8.206662, 10.264143], [10.25951, 10.260871, 8.209934]]}, "relaxed_by_dft_angstrom": {"symbols": ["Hg", "Ag", "Ag", "Ag", "Ag", "Ag", "Ag", "Ag", "Ag", "Ag", "Ag", "Ag", "Ag", "Ag", "Ag", "Ag", "Ag", "Ag", "Ag", "Ag", "Ag", "Ag", "Ag", "Ag", "Ag", "Ag", "Ag", "Ag", "Ag", "Ag", "Ag", "Ag", "Ag", "Ag", "Ag", "Ag", "Ag", "Ag", "Ag", "Ag", "Ag", "Ag", "Ag", "Ag", "Ag", "Ag", "Ag", "Ag", "Ag", "Ag", "Ag", "Ag", "Ag", "Ag", "Ag", "Ag", "Ag", "Ag", "Ag", "Ag", "Ag", "Ag", "Ag", "Ag", "Ag", "Ag", "Ag", "Ag", "Ag", "Ag", "Ag", "Ag", "Ag", "Ag", "Ag", "Ag", "Ag", "Ag", "Ag", "Ag", "Ag", "Ag", "Ag", "Ag", "Ag", "Ag", "Ag", "Ag", "Ag", "Ag", "Ag", "Ag", "Ag", "Ag", "Ag", "Ag", "Ag", "Ag", "Ag", "Ag", "Ag", "Ag", "Ag", "Ag", "Ag", "Ag", "Ag", "Ag"], "cell": [[12.3144, 0.0, 0.0], [0.0, 12.3144, 0.0], [0.0, 0.0, 12.3144]], "positions": [[0.001141, 0.002503, 0.005775], [0.001141, 2.077128, 2.0804], [2.075766, 0.002503, 2.0804], [2.075766, 2.077128, 0.005775], [0.001141, 0.002503, 4.118418], [0.001141, 2.057319, 6.162975], [2.055958, 0.002503, 6.162975], [2.057173, 2.058535, 4.116016], [0.001141, 0.002503, 8.207532], [0.001141, 2.077128, 10.24555], [2.075766, 0.002503, 10.24555], [2.057173, 2.058535, 8.209934], [0.001141, 4.115146, 0.005775], [0.001141, 6.159703, 2.060591], [2.057173, 4.112744, 2.061807], [2.055958, 6.159703, 0.005775], [0.001141, 4.113172, 4.116444], [0.001141, 6.159703, 6.162975], [2.055545, 4.109256, 6.162975], [2.055545, 6.159703, 4.112528], [0.001141, 4.113172, 8.209506], [0.001141, 6.159703, 10.265359], [2.057173, 4.112744, 10.264143], [2.055545, 6.159703, 8.213422], [0.001141, 8.20426, 0.005775], [0.001141, 10.242278, 2.0804], [2.057173, 8.206662, 2.061807], [2.075766, 10.242278, 0.005775], [0.001141, 8.206234, 4.116444], [0.001141, 10.262087, 6.162975], [2.055545, 8.21015, 6.162975], [2.057173, 10.260871, 4.116016], [0.001141, 8.206234, 8.209506], [0.001141, 10.242278, 10.24555], [2.057173, 8.206662, 10.264143], [2.057173, 10.260871, 8.209934], [4.113784, 0.002503, 0.005775], [4.111383, 2.058535, 2.061807], [6.158341, 0.002503, 2.060591], [6.158341, 2.057319, 0.005775], [4.111811, 0.002503, 4.116444], [4.107894, 2.056907, 6.162975], [6.158341, 0.002503, 6.162975], [6.158341, 2.056907, 4.112528], [4.111811, 0.002503, 8.209506], [4.111383, 2.058535, 10.264143], [6.158341, 0.002503, 10.265359], [6.158341, 2.056907, 8.213422], [4.111811, 4.113172, 0.005775], [4.107894, 6.159703, 2.060179], [6.158341, 4.109256, 2.060179], [6.158341, 6.159703, 0.005775], [4.10793, 4.109292, 4.112564], [4.107198, 6.159703, 6.162975], [6.158341, 4.10856, 6.162975], [6.158341, 6.159703, 4.111832], [4.10793, 4.109292, 8.213387], [4.107894, 6.159703, 10.265772], [6.158341, 4.109256, 10.265772], [6.158341, 6.159703, 8.214118], [4.111811, 8.206234, 0.005775], [4.111383, 10.260871, 2.061807], [6.158341, 8.21015, 2.060179], [6.158341, 10.262087, 0.005775], [4.10793, 8.210115, 4.112564], [4.107894, 10.2625, 6.162975], [6.158341, 8.210846, 6.162975], [6.158341, 10.2625, 4.112528], [4.10793, 8.210115, 8.213387], [4.111383, 10.260871, 10.264143], [6.158341, 8.21015, 10.265772], [6.158341, 10.2625, 8.213422], [8.202899, 0.002503, 0.005775], [8.2053, 2.058535, 2.061807], [10.240916, 0.002503, 2.0804], [10.240916, 2.077128, 0.005775], [8.204872, 0.002503, 4.116444], [8.208789, 2.056907, 6.162975], [10.260725, 0.002503, 6.162975], [10.25951, 2.058535, 4.116016], [8.204872, 0.002503, 8.209506], [8.2053, 2.058535, 10.264143], [10.240916, 0.002503, 10.24555], [10.25951, 2.058535, 8.209934], [8.204872, 4.113172, 0.005775], [8.208789, 6.159703, 2.060179], [10.25951, 4.112744, 2.061807], [10.260725, 6.159703, 0.005775], [8.208753, 4.109292, 4.112564], [8.209484, 6.159703, 6.162975], [10.261138, 4.109256, 6.162975], [10.261138, 6.159703, 4.112528], [8.208753, 4.109292, 8.213387], [8.208789, 6.159703, 10.265772], [10.25951, 4.112744, 10.264143], [10.261138, 6.159703, 8.213422], [8.204872, 8.206234, 0.005775], [8.2053, 10.260871, 2.061807], [10.25951, 8.206662, 2.061807], [10.240916, 10.242278, 0.005775], [8.208753, 8.210115, 4.112564], [8.208789, 10.2625, 6.162975], [10.261138, 8.21015, 6.162975], [10.25951, 10.260871, 4.116016], [8.208753, 8.210115, 8.213387], [8.2053, 10.260871, 10.264143], [10.25951, 8.206662, 10.264143], [10.25951, 10.260871, 8.209934]]}}, {"cell": "clean Σ5(210) tilt boundary", "dft_version": "0.2.0", "k_mesh": [4, 4, 2], "energy_eV": -669141.2362920506, "stress_GPa": [[1.3057, 0.0132, -0.051], [0.0132, 1.2014, -0.0034], [-0.051, -0.0034, -0.1308]], "total_site_moment_bohr_magnetons": 0.0, "start_made_by": "relaxation in the learned potential PET-OMat", "start_angstrom": {"symbols": ["Ag", "Ag", "Ag", "Ag", "Ag", "Ag", "Ag", "Ag", "Ag", "Ag", "Ag", "Ag", "Ag", "Ag", "Ag", "Ag", "Ag", "Ag", "Ag", "Ag", "Ag", "Ag", "Ag", "Ag", "Ag", "Ag", "Ag", "Ag", "Ag", "Ag", "Ag", "Ag", "Ag", "Ag", "Ag", "Ag", "Ag", "Ag", "Ag", "Ag", "Ag", "Ag", "Ag", "Ag", "Ag", "Ag", "Ag", "Ag", "Ag", "Ag", "Ag", "Ag", "Ag", "Ag", "Ag", "Ag", "Ag", "Ag", "Ag", "Ag", "Ag", "Ag", "Ag", "Ag", "Ag", "Ag", "Ag", "Ag", "Ag", "Ag", "Ag", "Ag", "Ag", "Ag", "Ag", "Ag", "Ag", "Ag", "Ag", "Ag", "Ag", "Ag", "Ag", "Ag", "Ag", "Ag", "Ag", "Ag"], "cell": [[8.2096, 0.0, 0.0], [0.0, 9.178612, 0.0], [-2.086607, -0.99435, 21.018016]], "positions": [[4.089024, 8.256293, 16.627989], [6.142003, 0.903099, 17.234686], [4.088238, 2.681106, 18.264628], [4.086568, -0.025591, 19.234458], [6.138613, 1.785437, 20.091038], [6.138216, -0.969937, 21.029287], [2.067226, 1.858345, 0.949521], [4.119271, 3.669373, 1.806101], [4.117601, 0.962676, 2.775931], [2.063837, 2.740683, 3.805873], [2.064415, -0.023205, 4.41257], [4.09485, 1.889257, 15.314004], [6.152598, 3.696164, 14.006377], [2.047159, 0.931087, 13.394127], [4.10083, 2.707846, 12.372194], [4.102263, 0.012988, 11.399989], [2.05052, 1.821891, 10.520279], [4.103576, 3.630794, 9.64057], [4.10501, 0.935936, 8.668365], [6.158681, 2.712695, 7.646432], [2.053241, -0.052382, 7.034182], [4.11099, 1.754525, 5.726555], [6.141424, 3.666987, 16.627989], [-0.015197, 5.492405, 17.234686], [6.140638, 7.270412, 18.264628], [6.138968, 4.563715, 19.234458], [-0.018587, 6.374743, 20.091038], [-0.018984, 3.619369, 21.029287], [4.119626, 6.447651, 0.949521], [6.171671, 8.258678, 1.806101], [6.170001, 5.551982, 2.775931], [4.116237, 7.329989, 3.805873], [4.116815, 4.566101, 4.41257], [6.14725, 6.478562, 15.314004], [-0.004602, 8.28547, 14.006377], [4.099559, 5.520393, 13.394127], [6.15323, 7.297152, 12.372194], [6.154663, 4.602294, 11.399989], [4.10292, 6.411197, 10.520279], [6.155976, 8.2201, 9.64057], [6.15741, 5.525242, 8.668365], [0.001481, 7.302001, 7.646432], [4.105641, 4.536924, 7.034182], [6.16339, 6.343831, 5.726555], [-0.015776, 8.256293, 16.627989], [2.037203, 0.903099, 17.234686], [-0.016562, 2.681106, 18.264628], [-0.018232, -0.025591, 19.234458], [2.033813, 1.785437, 20.091038], [2.033416, -0.969937, 21.029287], [6.172026, 1.858345, 0.949521], [0.014471, 3.669373, 1.806101], [0.012801, 0.962676, 2.775931], [6.168637, 2.740683, 3.805873], [6.169215, -0.023205, 4.41257], [-0.00995, 1.889257, 15.314004], [2.047798, 3.696164, 14.006377], [6.151959, 0.931087, 13.394127], [-0.00397, 2.707846, 12.372194], [-0.002537, 0.012988, 11.399989], [6.15532, 1.821891, 10.520279], [-0.001224, 3.630794, 9.64057], [0.00021, 0.935936, 8.668365], [2.053881, 2.712695, 7.646432], [6.158041, -0.052382, 7.034182], [0.00619, 1.754525, 5.726555], [2.036624, 3.666987, 16.627989], [4.089603, 5.492405, 17.234686], [2.035838, 7.270412, 18.264628], [2.034168, 4.563715, 19.234458], [4.086213, 6.374743, 20.091038], [4.085816, 3.619369, 21.029287], [0.014826, 6.447651, 0.949521], [2.066871, 8.258678, 1.806101], [2.065201, 5.551982, 2.775931], [0.011437, 7.329989, 3.805873], [0.012015, 4.566101, 4.41257], [2.04245, 6.478562, 15.314004], [4.100198, 8.28547, 14.006377], [-0.005241, 5.520393, 13.394127], [2.04843, 7.297152, 12.372194], [2.049863, 4.602294, 11.399989], [-0.00188, 6.411197, 10.520279], [2.051176, 8.2201, 9.64057], [2.05261, 5.525242, 8.668365], [4.106281, 7.302001, 7.646432], [0.000841, 4.536924, 7.034182], [2.05859, 6.343831, 5.726555]]}, "relaxed_by_dft_angstrom": {"symbols": ["Ag", "Ag", "Ag", "Ag", "Ag", "Ag", "Ag", "Ag", "Ag", "Ag", "Ag", "Ag", "Ag", "Ag", "Ag", "Ag", "Ag", "Ag", "Ag", "Ag", "Ag", "Ag", "Ag", "Ag", "Ag", "Ag", "Ag", "Ag", "Ag", "Ag", "Ag", "Ag", "Ag", "Ag", "Ag", "Ag", "Ag", "Ag", "Ag", "Ag", "Ag", "Ag", "Ag", "Ag", "Ag", "Ag", "Ag", "Ag", "Ag", "Ag", "Ag", "Ag", "Ag", "Ag", "Ag", "Ag", "Ag", "Ag", "Ag", "Ag", "Ag", "Ag", "Ag", "Ag", "Ag", "Ag", "Ag", "Ag", "Ag", "Ag", "Ag", "Ag", "Ag", "Ag", "Ag", "Ag", "Ag", "Ag", "Ag", "Ag", "Ag", "Ag", "Ag", "Ag", "Ag", "Ag", "Ag", "Ag"], "cell": [[8.2096, 0.0, 0.0], [0.0, 9.178612, 0.0], [-2.086607, -0.99435, 21.018016]], "positions": [[4.089024, 8.256293, 16.627989], [6.142003, 0.903099, 17.234686], [4.088238, 2.681106, 18.264628], [4.086568, -0.025591, 19.234458], [6.138613, 1.785437, 20.091038], [6.138216, -0.969937, 21.029287], [2.067226, 1.858345, 0.949521], [4.119271, 3.669373, 1.806101], [4.117601, 0.962676, 2.775931], [2.063837, 2.740683, 3.805873], [2.064415, -0.023205, 4.41257], [4.09485, 1.889257, 15.314004], [6.152598, 3.696164, 14.006377], [2.047159, 0.931087, 13.394127], [4.10083, 2.707846, 12.372194], [4.102263, 0.012988, 11.399989], [2.05052, 1.821891, 10.520279], [4.103576, 3.630794, 9.64057], [4.10501, 0.935936, 8.668365], [6.158681, 2.712695, 7.646432], [2.053241, -0.052382, 7.034182], [4.11099, 1.754525, 5.726555], [6.141424, 3.666987, 16.627989], [-0.015197, 5.492405, 17.234686], [6.140638, 7.270412, 18.264628], [6.138968, 4.563715, 19.234458], [-0.018587, 6.374743, 20.091038], [-0.018984, 3.619369, 21.029287], [4.119626, 6.447651, 0.949521], [6.171671, 8.258679, 1.806101], [6.170001, 5.551982, 2.775931], [4.116237, 7.329989, 3.805873], [4.116815, 4.566101, 4.41257], [6.14725, 6.478563, 15.314004], [-0.004602, 8.28547, 14.006377], [4.099559, 5.520393, 13.394127], [6.15323, 7.297152, 12.372194], [6.154663, 4.602294, 11.399989], [4.10292, 6.411197, 10.520279], [6.155976, 8.2201, 9.64057], [6.15741, 5.525242, 8.668365], [0.001481, 7.302001, 7.646432], [4.105641, 4.536924, 7.034182], [6.16339, 6.343831, 5.726555], [-0.015776, 8.256293, 16.627989], [2.037203, 0.903099, 17.234686], [-0.016562, 2.681106, 18.264628], [-0.018232, -0.025591, 19.234458], [2.033813, 1.785437, 20.091038], [2.033416, -0.969937, 21.029287], [6.172026, 1.858345, 0.949521], [0.014471, 3.669373, 1.806101], [0.012801, 0.962676, 2.775931], [6.168637, 2.740683, 3.805873], [6.169215, -0.023205, 4.41257], [-0.00995, 1.889257, 15.314004], [2.047798, 3.696164, 14.006377], [6.151959, 0.931087, 13.394127], [-0.00397, 2.707846, 12.372194], [-0.002537, 0.012988, 11.399989], [6.15532, 1.821891, 10.520279], [-0.001224, 3.630794, 9.64057], [0.00021, 0.935936, 8.668365], [2.053881, 2.712695, 7.646432], [6.158041, -0.052382, 7.034182], [0.00619, 1.754525, 5.726555], [2.036624, 3.666987, 16.627989], [4.089603, 5.492405, 17.234686], [2.035838, 7.270412, 18.264628], [2.034168, 4.563715, 19.234458], [4.086213, 6.374743, 20.091038], [4.085816, 3.619369, 21.029287], [0.014826, 6.447651, 0.949521], [2.066871, 8.258679, 1.806101], [2.065201, 5.551982, 2.775931], [0.011437, 7.329989, 3.805873], [0.012015, 4.566101, 4.41257], [2.04245, 6.478563, 15.314004], [4.100198, 8.28547, 14.006377], [-0.005241, 5.520393, 13.394127], [2.04843, 7.297152, 12.372194], [2.049863, 4.602294, 11.399989], [-0.00188, 6.411197, 10.520279], [2.051176, 8.2201, 9.64057], [2.05261, 5.525242, 8.668365], [4.106281, 7.302001, 7.646432], [0.000841, 4.536924, 7.034182], [2.05859, 6.343831, 5.726555]]}}, {"cell": "Σ5(210) tilt boundary with one Hg", "site": "in place of one Ag, 0.0 Å from site 3, 12 neighbours at 3.00–3.11 Å and the next at 4.10", "energy_from_the_grain_eV": -0.223, "k_mesh": [4, 4, 2], "energy_eV": -675365.2970759702, "stress_GPa": [[1.1356, 0.0127, -0.0375], [0.0127, 0.9474, -0.0112], [-0.0375, -0.0112, -0.3903]], "total_site_moment_bohr_magnetons": 0.0, "start_made_by": "relaxation in the learned potential PET-OMat", "start_angstrom": {"symbols": ["Ag", "Ag", "Ag", "Ag", "Ag", "Ag", "Ag", "Ag", "Ag", "Ag", "Ag", "Ag", "Ag", "Ag", "Ag", "Ag", "Ag", "Ag", "Ag", "Ag", "Ag", "Ag", "Ag", "Ag", "Ag", "Ag", "Ag", "Ag", "Ag", "Ag", "Ag", "Ag", "Ag", "Ag", "Ag", "Ag", "Ag", "Ag", "Ag", "Ag", "Ag", "Ag", "Ag", "Ag", "Ag", "Ag", "Ag", "Ag", "Ag", "Ag", "Ag", "Ag", "Ag", "Ag", "Ag", "Hg", "Ag", "Ag", "Ag", "Ag", "Ag", "Ag", "Ag", "Ag", "Ag", "Ag", "Ag", "Ag", "Ag", "Ag", "Ag", "Ag", "Ag", "Ag", "Ag", "Ag", "Ag", "Ag", "Ag", "Ag", "Ag", "Ag", "Ag", "Ag", "Ag", "Ag", "Ag", "Ag"], "cell": [[8.2096, 0.0, 0.0], [0.0, 9.178612, 0.0], [-2.086607, -0.99435, 21.018016]], "positions": [[4.086225, 8.257359, 16.633577], [6.124618, 0.897426, 17.287759], [4.086519, 2.68675, 18.290883], [4.085573, -0.027983, 19.250368], [6.137619, 1.789558, 20.112687], [6.136484, -0.967758, 21.041365], [2.065659, 1.862897, 0.964153], [4.118034, 3.675067, 1.818054], [4.117145, 0.969797, 2.784362], [2.063108, 2.749114, 3.816983], [2.06385, -0.014281, 4.41712], [4.095275, 1.875851, 15.320247], [6.131726, 3.707037, 14.005492], [2.064495, 0.925552, 13.355783], [4.103263, 2.710694, 12.358121], [4.104362, 0.009001, 11.39351], [2.051424, 1.823609, 10.510737], [4.105103, 3.63261, 9.634188], [4.105525, 0.938604, 8.667788], [6.159269, 2.717578, 7.643272], [2.054756, -0.047557, 7.035865], [4.111811, 1.758196, 5.73006], [6.116507, 3.677444, 16.640203], [-0.017794, 5.487721, 17.250415], [6.136991, 7.269508, 18.278319], [6.136087, 4.567557, 19.250578], [-0.019432, 6.37676, 20.103817], [-0.020382, 3.626402, 21.050554], [4.118261, 6.453283, 0.963402], [6.169897, 8.26406, 1.816724], [6.169629, 5.56124, 2.787529], [4.11554, 7.338797, 3.817945], [4.116946, 4.574176, 4.418221], [6.144318, 6.475905, 15.318955], [-0.002299, 8.261313, 14.003865], [4.102044, 5.531675, 13.387771], [6.154199, 7.295272, 12.368285], [6.154918, 4.603502, 11.396075], [4.104855, 6.41052, 10.515717], [6.157827, 8.219924, 9.638107], [6.158236, 5.52818, 8.667755], [0.00231, 7.307302, 7.647058], [4.105695, 4.542991, 7.035898], [6.163994, 6.350179, 5.731919], [-0.017805, 8.233513, 16.640478], [2.049159, 0.897997, 17.286666], [-0.018785, 2.699493, 18.299439], [-0.019572, -0.026526, 19.250509], [2.032536, 1.789203, 20.11148], [2.032419, -0.967259, 21.042002], [6.170357, 1.861931, 0.962359], [0.013158, 3.675377, 1.818537], [0.011737, 0.969544, 2.783969], [6.168229, 2.748999, 3.814544], [6.168575, -0.014323, 4.418326], [-0.010675, 1.866038, 15.321037], [2.074075, 3.706706, 14.006357], [6.13903, 0.926073, 13.355371], [-0.001286, 2.723754, 12.35204], [-0.000527, 0.010467, 11.39479], [6.158026, 1.823544, 10.51073], [0.000817, 3.633901, 9.632693], [0.001475, 0.938586, 8.664754], [2.05426, 2.717411, 7.642133], [6.157538, -0.047868, 7.037197], [0.006238, 1.759149, 5.728777], [2.055364, 3.677071, 16.64107], [4.086371, 5.503086, 17.25145], [2.035786, 7.269844, 18.279183], [2.0346, 4.567183, 19.250096], [4.085261, 6.375726, 20.10585], [4.084221, 3.625057, 21.048397], [0.013608, 6.453408, 0.963579], [2.065616, 8.264799, 1.814873], [2.06509, 5.561601, 2.788342], [0.011119, 7.339228, 3.816354], [0.011144, 4.574576, 4.417268], [2.044754, 6.474807, 15.318793], [4.102636, 8.286008, 14.01043], [-0.003215, 5.514814, 13.390647], [2.052358, 7.295283, 12.36795], [2.053555, 4.603419, 11.395987], [0.000398, 6.410635, 10.517964], [2.052624, 8.219893, 9.637491], [2.053104, 5.528495, 8.667286], [4.106127, 7.306192, 7.645147], [0.000739, 4.543234, 7.034489], [2.0578, 6.348392, 5.731535]]}, "relaxed_by_dft_angstrom": {"symbols": ["Ag", "Ag", "Ag", "Ag", "Ag", "Ag", "Ag", "Ag", "Ag", "Ag", "Ag", "Ag", "Ag", "Ag", "Ag", "Ag", "Ag", "Ag", "Ag", "Ag", "Ag", "Ag", "Ag", "Ag", "Ag", "Ag", "Ag", "Ag", "Ag", "Ag", "Ag", "Ag", "Ag", "Ag", "Ag", "Ag", "Ag", "Ag", "Ag", "Ag", "Ag", "Ag", "Ag", "Ag", "Ag", "Ag", "Ag", "Ag", "Ag", "Ag", "Ag", "Ag", "Ag", "Ag", "Ag", "Hg", "Ag", "Ag", "Ag", "Ag", "Ag", "Ag", "Ag", "Ag", "Ag", "Ag", "Ag", "Ag", "Ag", "Ag", "Ag", "Ag", "Ag", "Ag", "Ag", "Ag", "Ag", "Ag", "Ag", "Ag", "Ag", "Ag", "Ag", "Ag", "Ag", "Ag", "Ag", "Ag"], "cell": [[8.2096, 0.0, 0.0], [0.0, 9.178612, 0.0], [-2.086607, -0.99435, 21.018016]], "positions": [[4.086225, 8.257359, 16.633577], [6.124618, 0.897426, 17.287759], [4.086519, 2.68675, 18.290883], [4.085573, -0.027983, 19.250368], [6.137619, 1.789558, 20.112687], [6.136484, -0.967758, 21.041365], [2.065659, 1.862897, 0.964153], [4.118034, 3.675067, 1.818054], [4.117145, 0.969797, 2.784362], [2.063108, 2.749114, 3.816983], [2.06385, -0.014281, 4.41712], [4.095275, 1.875851, 15.320247], [6.131726, 3.707037, 14.005492], [2.064495, 0.925552, 13.355783], [4.103263, 2.710694, 12.358121], [4.104362, 0.009001, 11.39351], [2.051424, 1.823609, 10.510737], [4.105103, 3.63261, 9.634188], [4.105525, 0.938604, 8.667788], [6.159269, 2.717578, 7.643272], [2.054756, -0.047557, 7.035865], [4.111811, 1.758196, 5.73006], [6.116507, 3.677444, 16.640203], [-0.017794, 5.487721, 17.250415], [6.136991, 7.269508, 18.278319], [6.136087, 4.567557, 19.250578], [-0.019432, 6.37676, 20.103817], [-0.020382, 3.626402, 21.050554], [4.118261, 6.453283, 0.963402], [6.169897, 8.26406, 1.816724], [6.169629, 5.56124, 2.787529], [4.11554, 7.338797, 3.817945], [4.116946, 4.574176, 4.418221], [6.144318, 6.475905, 15.318955], [-0.002299, 8.261313, 14.003865], [4.102044, 5.531675, 13.387771], [6.154199, 7.295272, 12.368285], [6.154918, 4.603502, 11.396075], [4.104855, 6.41052, 10.515717], [6.157827, 8.219924, 9.638107], [6.158236, 5.52818, 8.667755], [0.00231, 7.307302, 7.647058], [4.105695, 4.542991, 7.035898], [6.163994, 6.350179, 5.731919], [-0.017805, 8.233513, 16.640478], [2.049159, 0.897997, 17.286666], [-0.018785, 2.699493, 18.299439], [-0.019572, -0.026526, 19.250509], [2.032536, 1.789203, 20.11148], [2.032419, -0.967259, 21.042002], [6.170357, 1.861931, 0.962359], [0.013158, 3.675377, 1.818537], [0.011737, 0.969544, 2.783969], [6.168229, 2.748999, 3.814544], [6.168575, -0.014323, 4.418326], [-0.010675, 1.866038, 15.321037], [2.074075, 3.706706, 14.006357], [6.13903, 0.926073, 13.355371], [-0.001286, 2.723754, 12.35204], [-0.000527, 0.010467, 11.39479], [6.158026, 1.823544, 10.51073], [0.000817, 3.633901, 9.632693], [0.001475, 0.938586, 8.664754], [2.05426, 2.717411, 7.642133], [6.157538, -0.047868, 7.037197], [0.006238, 1.759149, 5.728777], [2.055364, 3.677071, 16.64107], [4.086371, 5.503086, 17.25145], [2.035786, 7.269844, 18.279183], [2.0346, 4.567183, 19.250096], [4.085261, 6.375726, 20.10585], [4.084221, 3.625057, 21.048397], [0.013608, 6.453408, 0.963579], [2.065616, 8.264799, 1.814873], [2.06509, 5.561601, 2.788342], [0.011119, 7.339228, 3.816354], [0.011144, 4.574576, 4.417268], [2.044754, 6.474807, 15.318793], [4.102636, 8.286008, 14.01043], [-0.003215, 5.514814, 13.390647], [2.052358, 7.295283, 12.36795], [2.053555, 4.603419, 11.395987], [0.000398, 6.410635, 10.517964], [2.052624, 8.219893, 9.637491], [2.053104, 5.528495, 8.667286], [4.106127, 7.306192, 7.645147], [0.000739, 4.543234, 7.034489], [2.0578, 6.348392, 5.731535]]}}, {"cell": "Σ5(210) tilt boundary with one Hg", "site": "in place of one Ag, 0.0 Å from site 1, with like sites only 2.62 Å apart, 10 neighbours at 2.64–3.11 Å and the next at 3.96", "energy_from_the_grain_eV": -0.167, "k_mesh": [4, 4, 2], "energy_eV": -675365.2417302892, "stress_GPa": [[1.1182, 0.0153, -0.0361], [0.0153, 0.9128, 0.0213], [-0.0361, 0.0213, -0.3832]], "total_site_moment_bohr_magnetons": 0.0, "start_made_by": "relaxation in the learned potential PET-OMat", "start_angstrom": {"symbols": ["Ag", "Ag", "Ag", "Ag", "Ag", "Ag", "Ag", "Ag", "Ag", "Ag", "Ag", "Ag", "Ag", "Ag", "Ag", "Ag", "Ag", "Ag", "Ag", "Ag", "Ag", "Ag", "Ag", "Ag", "Ag", "Ag", "Ag", "Ag", "Ag", "Ag", "Ag", "Ag", "Ag", "Ag", "Ag", "Ag", "Ag", "Ag", "Ag", "Ag", "Ag", "Ag", "Ag", "Ag", "Ag", "Ag", "Ag", "Ag", "Ag", "Ag", "Ag", "Ag", "Ag", "Ag", "Ag", "Ag", "Ag", "Ag", "Ag", "Ag", "Ag", "Ag", "Ag", "Ag", "Ag", "Ag", "Ag", "Ag", "Ag", "Ag", "Ag", "Ag", "Ag", "Ag", "Ag", "Ag", "Ag", "Ag", "Hg", "Ag", "Ag", "Ag", "Ag", "Ag", "Ag", "Ag", "Ag", "Ag"], "cell": [[8.2096, 0.0, 0.0], [0.0, 9.178612, 0.0], [-2.086607, -0.99435, 21.018016]], "positions": [[4.085445, 8.236616, 16.692215], [6.141854, 0.896811, 17.248478], [4.087422, 2.670164, 18.276083], [4.086368, -0.026646, 19.265698], [6.138972, 1.781791, 20.105762], [6.138993, -0.971283, 21.047683], [2.065946, 1.859056, 0.962266], [4.118319, 3.671283, 1.813814], [4.116533, 0.967527, 2.785926], [2.063328, 2.745867, 3.814333], [2.064646, -0.018413, 4.416997], [4.094164, 1.958331, 15.331677], [6.162161, 3.716346, 14.01197], [2.013829, 0.970072, 13.38333], [4.102213, 2.721975, 12.370582], [4.103915, 0.027695, 11.376201], [2.049871, 1.82994, 10.512853], [4.104635, 3.633353, 9.634351], [4.105492, 0.943138, 8.659499], [6.159703, 2.719687, 7.64133], [2.051437, -0.045027, 7.033929], [4.111298, 1.757968, 5.728362], [6.145856, 3.658813, 16.637449], [-0.016945, 5.479993, 17.271063], [6.147823, 7.262869, 18.290383], [6.138174, 4.555436, 19.248215], [-0.019075, 6.369353, 20.112936], [-0.019938, 3.616602, 21.040723], [4.120152, 6.446593, 0.959791], [6.170463, 8.25946, 1.814599], [6.170174, 5.554109, 2.781296], [4.116543, 7.334526, 3.813072], [4.116419, 4.571542, 4.415161], [6.180281, 6.434569, 15.345913], [-0.003682, 8.28865, 14.016228], [4.101529, 5.508844, 13.382338], [6.173124, 7.294683, 12.350844], [6.155125, 4.606927, 11.393301], [4.104215, 6.414495, 10.507203], [6.15945, 8.226999, 9.63315], [6.155964, 5.530277, 8.661092], [0.001801, 7.308405, 7.639411], [4.104979, 4.542531, 7.033456], [6.163656, 6.347603, 5.726301], [-0.016525, 8.247548, 16.640984], [2.033037, 0.897893, 17.249482], [-0.01791, 2.673303, 18.280418], [-0.019295, -0.030184, 19.24944], [2.032343, 1.781421, 20.10497], [2.03085, -0.970631, 21.048382], [6.170904, 1.859696, 0.967614], [0.013834, 3.671482, 1.814386], [0.013109, 0.967049, 2.786151], [6.168658, 2.746409, 3.81598], [6.168502, -0.01824, 4.415019], [-0.009787, 1.893966, 15.327177], [2.041725, 3.716872, 14.012588], [6.187775, 0.970403, 13.382408], [-0.002204, 2.733081, 12.359174], [-0.001254, 0.02014, 11.399669], [6.158388, 1.829981, 10.512908], [0.000257, 3.636141, 9.63245], [0.000501, 0.942126, 8.665763], [2.053003, 2.719576, 7.641126], [6.159909, -0.045555, 7.032824], [0.006785, 1.759363, 5.727922], [2.028712, 3.658857, 16.638187], [4.087365, 5.472904, 17.261962], [2.02608, 7.262893, 18.292442], [2.033679, 4.554841, 19.247842], [4.085983, 6.371268, 20.103663], [4.084827, 3.616175, 21.036873], [0.012719, 6.446724, 0.960157], [2.065926, 8.258886, 1.818134], [2.065485, 5.555429, 2.781537], [0.010806, 7.335147, 3.812678], [0.012448, 4.572212, 4.414136], [2.008089, 6.433581, 15.346952], [4.103001, 8.317414, 14.043702], [-0.004318, 5.531126, 13.38273], [2.031884, 7.294637, 12.351931], [2.051986, 4.606911, 11.393401], [-0.000171, 6.413072, 10.500725], [2.049953, 8.226783, 9.63395], [2.054268, 5.530896, 8.660792], [4.105743, 7.309495, 7.636245], [0.000443, 4.543545, 7.031874], [2.058093, 6.347125, 5.725837]]}, "relaxed_by_dft_angstrom": {"symbols": ["Ag", "Ag", "Ag", "Ag", "Ag", "Ag", "Ag", "Ag", "Ag", "Ag", "Ag", "Ag", "Ag", "Ag", "Ag", "Ag", "Ag", "Ag", "Ag", "Ag", "Ag", "Ag", "Ag", "Ag", "Ag", "Ag", "Ag", "Ag", "Ag", "Ag", "Ag", "Ag", "Ag", "Ag", "Ag", "Ag", "Ag", "Ag", "Ag", "Ag", "Ag", "Ag", "Ag", "Ag", "Ag", "Ag", "Ag", "Ag", "Ag", "Ag", "Ag", "Ag", "Ag", "Ag", "Ag", "Ag", "Ag", "Ag", "Ag", "Ag", "Ag", "Ag", "Ag", "Ag", "Ag", "Ag", "Ag", "Ag", "Ag", "Ag", "Ag", "Ag", "Ag", "Ag", "Ag", "Ag", "Ag", "Ag", "Hg", "Ag", "Ag", "Ag", "Ag", "Ag", "Ag", "Ag", "Ag", "Ag"], "cell": [[8.2096, 0.0, 0.0], [0.0, 9.178612, 0.0], [-2.086607, -0.99435, 21.018016]], "positions": [[4.086554, 8.22845, 16.683644], [6.142302, 0.887061, 17.2456], [4.086853, 2.665791, 18.274999], [4.08562, -0.029987, 19.263566], [6.13855, 1.779736, 20.103827], [6.139638, -0.971134, 21.04672], [2.066238, 1.858688, 0.964754], [4.118434, 3.672606, 1.814903], [4.117384, 0.971904, 2.789466], [2.064481, 2.755557, 3.82212], [2.064996, -0.011225, 4.419063], [4.093063, 1.924103, 15.332268], [6.15788, 3.70722, 14.017096], [2.018115, 0.963469, 13.380251], [4.101971, 2.723216, 12.36941], [4.10288, 0.027991, 11.373773], [2.051773, 1.831242, 10.512544], [4.104345, 3.636977, 9.637172], [4.10471, 0.947561, 8.655409], [6.158818, 2.726747, 7.635333], [2.051895, -0.040312, 7.03022], [4.112927, 1.77722, 5.727766], [6.143652, 3.649656, 16.635817], [-0.016909, 5.470276, 17.260017], [6.147084, 7.2569, 18.287863], [6.137582, 4.551914, 19.249089], [-0.019246, 6.366736, 20.110866], [-0.019696, 3.616038, 21.041886], [4.120419, 6.447704, 0.964806], [6.170453, 8.262634, 1.815145], [6.17005, 5.559738, 2.786739], [4.11775, 7.344977, 3.82188], [4.116294, 4.579058, 4.418007], [6.1776, 6.419438, 15.344451], [-0.002646, 8.287789, 14.01792], [4.102231, 5.504788, 13.385752], [6.174189, 7.296071, 12.352062], [6.15473, 4.609544, 11.39562], [4.103989, 6.415666, 10.507602], [6.158512, 8.228163, 9.63539], [6.15579, 5.53236, 8.660197], [0.000296, 7.316328, 7.629554], [4.10545, 4.547698, 7.029437], [6.16321, 6.365013, 5.72663], [-0.017165, 8.237947, 16.637168], [2.032501, 0.887155, 17.245451], [-0.018161, 2.668717, 18.277054], [-0.019011, -0.034469, 19.248657], [2.03237, 1.780248, 20.103478], [2.030313, -0.970807, 21.046975], [6.171, 1.860373, 0.968907], [0.013403, 3.672566, 1.814398], [0.013347, 0.971231, 2.789307], [6.16939, 2.755801, 3.823863], [6.169033, -0.011068, 4.418274], [-0.010919, 1.871614, 15.326615], [2.046235, 3.709098, 14.017365], [6.185559, 0.963475, 13.377067], [-0.001753, 2.734464, 12.362675], [-0.001716, 0.021336, 11.396628], [6.15584, 1.831585, 10.512206], [-0.000153, 3.636207, 9.635594], [0.0002, 0.943617, 8.662199], [2.05241, 2.726902, 7.634696], [6.15816, -0.039038, 7.029792], [0.006497, 1.775134, 5.726252], [2.031978, 3.649426, 16.636097], [4.087689, 5.46398, 17.254852], [2.026124, 7.257461, 18.289302], [2.034357, 4.552287, 19.249419], [4.085649, 6.370236, 20.103277], [4.085225, 3.616285, 21.039779], [0.012138, 6.447658, 0.964444], [2.066036, 8.26082, 1.818053], [2.065372, 5.56047, 2.786065], [0.011507, 7.345011, 3.823495], [0.013139, 4.578336, 4.417312], [2.009759, 6.420347, 15.345982], [4.103181, 8.309563, 14.043296], [-0.003696, 5.525914, 13.394908], [2.031098, 7.296314, 12.352752], [2.050918, 4.609976, 11.395248], [-0.001171, 6.413711, 10.500453], [2.050775, 8.227625, 9.635882], [2.053771, 5.532838, 8.658989], [4.106046, 7.315588, 7.63268], [-0.000168, 4.549178, 7.028953], [2.060916, 6.364812, 5.727356]]}}, {"cell": "Σ5(210) tilt boundary with one Hg", "site": "in place of one Ag, 0.1 Å from site 2, 11 neighbours at 2.84–3.17 Å and the next at 3.73", "energy_from_the_grain_eV": -0.131, "k_mesh": [4, 4, 2], "energy_eV": -675365.2061066789, "stress_GPa": [[1.0902, 0.0151, -0.042], [0.0151, 0.9413, -0.0448], [-0.042, -0.0448, -0.334]], "total_site_moment_bohr_magnetons": 0.0, "start_made_by": "relaxation in the learned potential PET-OMat", "start_angstrom": {"symbols": ["Ag", "Ag", "Ag", "Ag", "Ag", "Ag", "Ag", "Ag", "Ag", "Ag", "Ag", "Ag", "Ag", "Ag", "Ag", "Ag", "Ag", "Ag", "Ag", "Ag", "Ag", "Ag", "Ag", "Ag", "Ag", "Ag", "Ag", "Ag", "Ag", "Ag", "Ag", "Ag", "Ag", "Ag", "Ag", "Ag", "Ag", "Ag", "Ag", "Ag", "Ag", "Ag", "Ag", "Ag", "Ag", "Ag", "Ag", "Ag", "Ag", "Ag", "Ag", "Ag", "Ag", "Ag", "Ag", "Ag", "Ag", "Hg", "Ag", "Ag", "Ag", "Ag", "Ag", "Ag", "Ag", "Ag", "Ag", "Ag", "Ag", "Ag", "Ag", "Ag", "Ag", "Ag", "Ag", "Ag", "Ag", "Ag", "Ag", "Ag", "Ag", "Ag", "Ag", "Ag", "Ag", "Ag", "Ag", "Ag"], "cell": [[8.2096, 0.0, 0.0], [0.0, 9.178612, 0.0], [-2.086607, -0.99435, 21.018016]], "positions": [[4.089151, 8.272777, 16.636879], [6.140294, 0.918475, 17.265158], [4.08597, 2.701027, 18.284894], [4.086235, -0.010798, 19.244338], [6.138719, 1.801153, 20.106854], [6.137314, -0.955698, 21.034502], [2.066744, 1.872271, 0.95918], [4.119102, 3.682959, 1.813971], [4.118601, 0.975764, 2.779811], [2.063917, 2.753369, 3.814245], [2.065644, -0.011283, 4.410211], [4.046142, 1.922773, 15.363808], [6.15443, 3.738785, 14.01761], [2.047809, 0.929728, 13.3882], [4.103245, 2.710404, 12.364579], [4.095592, -0.003768, 11.393256], [2.051674, 1.807655, 10.519506], [4.103527, 3.617645, 9.634257], [4.10387, 0.924035, 8.666314], [6.158542, 2.705847, 7.626696], [2.053246, -0.059097, 7.029106], [4.108342, 1.750479, 5.727247], [6.139192, 3.677004, 16.643461], [-0.019065, 5.506655, 17.244187], [6.139594, 7.283152, 18.273106], [6.138518, 4.580701, 19.2487], [-0.018802, 6.389837, 20.097997], [-0.019455, 3.635969, 21.04142], [4.119449, 6.463097, 0.958947], [6.171016, 8.272154, 1.811338], [6.170429, 5.565779, 2.782168], [4.11691, 7.342771, 3.813311], [4.117976, 4.578691, 4.41559], [6.146599, 6.469819, 15.323695], [0.043833, 8.240019, 14.011005], [4.087609, 5.504492, 13.384485], [6.154423, 7.270578, 12.381357], [6.155213, 4.59055, 11.388434], [4.108242, 6.399582, 10.51283], [6.156673, 8.203506, 9.637905], [6.156978, 5.51341, 8.657298], [0.00234, 7.292247, 7.638252], [4.097756, 4.527306, 7.033781], [6.162887, 6.341376, 5.726696], [-0.019626, 8.272403, 16.637133], [2.035493, 0.914218, 17.267322], [-0.016103, 2.701481, 18.284854], [-0.017737, -0.01099, 19.244872], [2.033759, 1.800731, 20.106303], [2.033853, -0.955559, 21.034162], [6.171859, 1.87174, 0.959564], [0.014245, 3.682869, 1.81485], [0.012326, 0.975134, 2.780561], [6.169075, 2.752586, 3.816574], [6.169389, -0.011674, 4.415583], [0.036301, 1.924135, 15.363034], [2.048929, 3.687982, 14.013617], [6.151886, 0.909022, 13.532194], [-0.003726, 2.710235, 12.364073], [0.0057, -0.003386, 11.39355], [6.155889, 1.811451, 10.492233], [0.00017, 3.617292, 9.634759], [0.000992, 0.92403, 8.666258], [2.052773, 2.701109, 7.647766], [6.156816, -0.062436, 7.035925], [0.008936, 1.750268, 5.727483], [2.035981, 3.689484, 16.641894], [4.0907, 5.50782, 17.244601], [2.035304, 7.281476, 18.272118], [2.033855, 4.581081, 19.247039], [4.086145, 6.389432, 20.099405], [4.085355, 3.63507, 21.041409], [0.014306, 6.463236, 0.960431], [2.066519, 8.27241, 1.807814], [2.06578, 5.566543, 2.782419], [0.01166, 7.343227, 3.814553], [0.012117, 4.578788, 4.415251], [2.042504, 6.470132, 15.326118], [4.053351, 8.240001, 14.01071], [0.009712, 5.505, 13.382978], [2.049643, 7.275615, 12.343666], [2.051131, 4.584312, 11.393257], [-0.005862, 6.399406, 10.5134], [2.051576, 8.205925, 9.625989], [2.052498, 5.514818, 8.669519], [4.104352, 7.291276, 7.638992], [0.005747, 4.528047, 7.033613], [2.058242, 6.342357, 5.725411]]}, "relaxed_by_dft_angstrom": {"symbols": ["Ag", "Ag", "Ag", "Ag", "Ag", "Ag", "Ag", "Ag", "Ag", "Ag", "Ag", "Ag", "Ag", "Ag", "Ag", "Ag", "Ag", "Ag", "Ag", "Ag", "Ag", "Ag", "Ag", "Ag", "Ag", "Ag", "Ag", "Ag", "Ag", "Ag", "Ag", "Ag", "Ag", "Ag", "Ag", "Ag", "Ag", "Ag", "Ag", "Ag", "Ag", "Ag", "Ag", "Ag", "Ag", "Ag", "Ag", "Ag", "Ag", "Ag", "Ag", "Ag", "Ag", "Ag", "Ag", "Ag", "Ag", "Hg", "Ag", "Ag", "Ag", "Ag", "Ag", "Ag", "Ag", "Ag", "Ag", "Ag", "Ag", "Ag", "Ag", "Ag", "Ag", "Ag", "Ag", "Ag", "Ag", "Ag", "Ag", "Ag", "Ag", "Ag", "Ag", "Ag", "Ag", "Ag", "Ag", "Ag"], "cell": [[8.2096, 0.0, 0.0], [0.0, 9.178612, 0.0], [-2.086607, -0.99435, 21.018016]], "positions": [[4.089151, 8.272777, 16.636879], [6.140294, 0.918475, 17.265158], [4.08597, 2.701027, 18.284894], [4.086235, -0.010798, 19.244338], [6.138719, 1.801153, 20.106854], [6.137314, -0.955698, 21.034502], [2.066744, 1.872271, 0.95918], [4.119102, 3.682959, 1.813971], [4.118601, 0.975764, 2.779811], [2.063917, 2.753369, 3.814245], [2.065644, -0.011283, 4.410211], [4.046142, 1.922773, 15.363808], [6.15443, 3.738785, 14.01761], [2.047809, 0.929728, 13.3882], [4.103245, 2.710404, 12.364579], [4.095592, -0.003768, 11.393256], [2.051674, 1.807655, 10.519506], [4.103527, 3.617645, 9.634257], [4.10387, 0.924035, 8.666314], [6.158542, 2.705847, 7.626696], [2.053246, -0.059097, 7.029106], [4.108342, 1.750479, 5.727247], [6.139192, 3.677004, 16.643461], [-0.019065, 5.506655, 17.244187], [6.139594, 7.283152, 18.273106], [6.138518, 4.580701, 19.2487], [-0.018802, 6.389837, 20.097997], [-0.019455, 3.635969, 21.04142], [4.119449, 6.463097, 0.958947], [6.171016, 8.272154, 1.811338], [6.170429, 5.565779, 2.782168], [4.11691, 7.342771, 3.813311], [4.117976, 4.578691, 4.41559], [6.146599, 6.469819, 15.323695], [0.043833, 8.240019, 14.011005], [4.087609, 5.504492, 13.384485], [6.154423, 7.270578, 12.381357], [6.155213, 4.59055, 11.388434], [4.108242, 6.399582, 10.51283], [6.156673, 8.203506, 9.637905], [6.156978, 5.51341, 8.657298], [0.00234, 7.292247, 7.638252], [4.097756, 4.527306, 7.033781], [6.162887, 6.341376, 5.726696], [-0.019626, 8.272403, 16.637133], [2.035493, 0.914218, 17.267322], [-0.016103, 2.701481, 18.284854], [-0.017737, -0.01099, 19.244872], [2.033759, 1.800731, 20.106303], [2.033853, -0.955559, 21.034162], [6.171859, 1.87174, 0.959564], [0.014245, 3.682869, 1.81485], [0.012326, 0.975134, 2.780561], [6.169075, 2.752586, 3.816574], [6.169389, -0.011674, 4.415583], [0.036301, 1.924135, 15.363034], [2.048929, 3.687982, 14.013617], [6.151886, 0.909022, 13.532194], [-0.003726, 2.710235, 12.364073], [0.0057, -0.003386, 11.39355], [6.155889, 1.811451, 10.492233], [0.00017, 3.617292, 9.634759], [0.000992, 0.92403, 8.666258], [2.052773, 2.701109, 7.647766], [6.156816, -0.062436, 7.035925], [0.008936, 1.750268, 5.727483], [2.035981, 3.689484, 16.641894], [4.0907, 5.50782, 17.244601], [2.035304, 7.281476, 18.272118], [2.033855, 4.581081, 19.247039], [4.086145, 6.389432, 20.099405], [4.085355, 3.63507, 21.041409], [0.014306, 6.463236, 0.960431], [2.066519, 8.27241, 1.807814], [2.06578, 5.566543, 2.782419], [0.01166, 7.343227, 3.814553], [0.012117, 4.578788, 4.415251], [2.042504, 6.470132, 15.326118], [4.053351, 8.240001, 14.01071], [0.009712, 5.505, 13.382978], [2.049643, 7.275615, 12.343666], [2.051131, 4.584312, 11.393257], [-0.005862, 6.399406, 10.5134], [2.051576, 8.205925, 9.625989], [2.052498, 5.514818, 8.669519], [4.104352, 7.291276, 7.638992], [0.005747, 4.528047, 7.033613], [2.058242, 6.342357, 5.725411]]}}, {"cell": "Σ5(210) tilt boundary with one Hg", "site": "interstitial, 10 neighbours at 2.65–3.08 Å and the next at 3.71", "energy_from_the_grain_eV": 0.147, "k_mesh": [4, 4, 2], "energy_eV": -682968.784656983, "stress_GPa": [[0.1115, 0.0199, -0.0338], [0.0199, -0.3429, 0.1429], [-0.0338, 0.1429, -1.4871]], "total_site_moment_bohr_magnetons": 0.0, "start_made_by": "relaxation in the learned potential PET-OMat", "start_angstrom": {"symbols": ["Ag", "Ag", "Ag", "Ag", "Ag", "Ag", "Ag", "Ag", "Ag", "Ag", "Ag", "Ag", "Ag", "Ag", "Ag", "Ag", "Ag", "Ag", "Ag", "Ag", "Ag", "Ag", "Ag", "Ag", "Ag", "Ag", "Ag", "Ag", "Ag", "Ag", "Ag", "Ag", "Ag", "Ag", "Ag", "Ag", "Ag", "Ag", "Ag", "Ag", "Ag", "Ag", "Ag", "Ag", "Ag", "Ag", "Ag", "Ag", "Ag", "Ag", "Ag", "Ag", "Ag", "Ag", "Ag", "Ag", "Ag", "Ag", "Ag", "Ag", "Ag", "Ag", "Ag", "Ag", "Ag", "Ag", "Ag", "Ag", "Ag", "Ag", "Ag", "Ag", "Ag", "Ag", "Ag", "Ag", "Ag", "Ag", "Ag", "Ag", "Ag", "Ag", "Ag", "Ag", "Ag", "Ag", "Ag", "Ag", "Hg"], "cell": [[8.2096, 0.0, 0.0], [0.0, 9.178612, 0.0], [-2.086607, -0.99435, 21.018016]], "positions": [[4.081516, 8.00153, 16.650492], [6.146778, 0.661377, 17.344013], [4.080731, 2.487148, 18.364562], [4.07987, -0.226808, 19.268382], [6.129992, 1.611508, 20.148093], [6.136772, -1.112998, 21.082], [2.06035, 1.722716, 0.986949], [4.120082, 3.549202, 1.8514], [4.111615, 0.861902, 2.803197], [2.058488, 2.653811, 3.810991], [2.057833, -0.111134, 4.418389], [4.082336, 1.531921, 15.529657], [6.624129, 3.860854, 14.081282], [2.070989, 1.144076, 13.392659], [4.094062, 2.964208, 12.466704], [4.093921, 0.245504, 11.406849], [2.08595, 2.010558, 10.485535], [4.095132, 3.842936, 9.67549], [4.094357, 1.136327, 8.637651], [6.147585, 2.911423, 7.608234], [2.036666, 0.162497, 7.007421], [4.101607, 1.795979, 5.717356], [6.18161, 3.414675, 16.731165], [-0.022629, 5.317441, 17.212846], [6.171006, 7.090511, 18.32178], [6.174632, 4.386599, 19.334785], [-0.026654, 6.213171, 20.152291], [-0.024801, 3.465441, 21.118913], [4.105571, 6.322552, 1.01593], [6.164146, 8.150719, 1.863612], [6.156089, 5.451683, 2.803914], [4.109411, 7.243767, 3.833395], [4.115093, 4.476368, 4.447135], [6.165025, 6.561272, 15.216348], [-0.010248, 8.52914, 14.000842], [4.092533, 5.840117, 12.937656], [6.156228, 7.588404, 12.266514], [6.195069, 4.779561, 11.386077], [4.095038, 6.661511, 10.328546], [6.141289, 8.434374, 9.571959], [6.158594, 5.714183, 8.626026], [-0.008249, 7.500157, 7.543805], [4.095496, 4.715059, 7.05481], [6.154327, 6.356928, 5.705232], [-0.02199, 8.069363, 16.612738], [2.017043, 0.663305, 17.346699], [-0.021641, 2.494857, 18.376728], [-0.024772, -0.216394, 19.275506], [2.029161, 1.613166, 20.154188], [2.02036, -1.113178, 21.080946], [6.163474, 1.721626, 0.973855], [-0.003065, 3.544105, 1.834346], [0.004205, 0.864714, 2.806471], [6.158004, 2.649538, 3.809136], [6.161866, -0.108786, 4.43272], [-0.017587, 1.770739, 15.453678], [1.56011, 3.858054, 14.075769], [6.111081, 1.14327, 13.399722], [-0.014963, 2.783542, 12.173679], [-0.010732, 0.171647, 11.338473], [6.10231, 2.00911, 10.483763], [-0.010255, 3.817864, 9.576246], [-0.006231, 1.136169, 8.653627], [2.047212, 2.908598, 7.608616], [6.157758, 0.16736, 7.018234], [-0.002269, 1.810577, 5.719996], [1.985414, 3.418959, 16.727389], [4.079425, 5.330816, 17.629254], [1.991183, 7.091655, 18.323695], [1.984085, 4.38759, 19.332757], [4.080404, 6.239203, 20.226331], [4.076239, 3.481333, 21.081018], [0.013573, 6.319303, 1.020269], [2.058347, 8.141737, 1.842909], [2.064654, 5.449627, 2.821069], [0.00276, 7.244228, 3.830264], [-0.000668, 4.475183, 4.408873], [2.007487, 6.554194, 15.223366], [4.089393, 8.397448, 14.005632], [-0.012426, 5.898771, 13.180352], [2.030329, 7.587087, 12.262678], [1.992177, 4.778875, 11.385679], [-0.009871, 6.623163, 10.394765], [2.049479, 8.435765, 9.567283], [2.034401, 5.714529, 8.627643], [4.099238, 7.504503, 7.510474], [-0.006351, 4.722878, 7.003778], [2.051305, 6.360128, 5.708453], [4.089939, 4.320822, 15.118877]]}, "relaxed_by_dft_angstrom": {"symbols": ["Ag", "Ag", "Ag", "Ag", "Ag", "Ag", "Ag", "Ag", "Ag", "Ag", "Ag", "Ag", "Ag", "Ag", "Ag", "Ag", "Ag", "Ag", "Ag", "Ag", "Ag", "Ag", "Ag", "Ag", "Ag", "Ag", "Ag", "Ag", "Ag", "Ag", "Ag", "Ag", "Ag", "Ag", "Ag", "Ag", "Ag", "Ag", "Ag", "Ag", "Ag", "Ag", "Ag", "Ag", "Ag", "Ag", "Ag", "Ag", "Ag", "Ag", "Ag", "Ag", "Ag", "Ag", "Ag", "Ag", "Ag", "Ag", "Ag", "Ag", "Ag", "Ag", "Ag", "Ag", "Ag", "Ag", "Ag", "Ag", "Ag", "Ag", "Ag", "Ag", "Ag", "Ag", "Ag", "Ag", "Ag", "Ag", "Ag", "Ag", "Ag", "Ag", "Ag", "Ag", "Ag", "Ag", "Ag", "Ag", "Hg"], "cell": [[8.2096, 0.0, 0.0], [0.0, 9.178612, 0.0], [-2.086607, -0.99435, 21.018016]], "positions": [[4.0816, 7.992728, 16.64926], [6.1427, 0.657463, 17.336593], [4.080697, 2.488043, 18.359857], [4.078947, -0.224337, 19.268223], [6.127189, 1.612141, 20.149249], [6.134702, -1.114245, 21.08264], [2.060585, 1.721595, 0.989026], [4.120233, 3.547534, 1.84852], [4.112266, 0.859192, 2.811151], [2.059704, 2.655059, 3.811155], [2.057809, -0.112414, 4.427175], [4.08272, 1.507665, 15.525661], [6.620582, 3.861471, 14.078894], [2.076971, 1.13796, 13.398889], [4.094756, 2.959769, 12.45944], [4.094205, 0.242271, 11.407491], [2.085981, 2.009681, 10.482771], [4.095112, 3.841093, 9.667322], [4.094023, 1.143636, 8.638437], [6.146807, 2.925919, 7.598421], [2.03734, 0.177558, 7.010313], [4.101792, 1.814715, 5.721401], [6.187634, 3.408621, 16.722745], [-0.024602, 5.315984, 17.209215], [6.16982, 7.089983, 18.319801], [6.172067, 4.38732, 19.325173], [-0.026319, 6.214123, 20.151333], [-0.024986, 3.468121, 21.115795], [4.105855, 6.319868, 1.016825], [6.163749, 8.148003, 1.864149], [6.158245, 5.450165, 2.811824], [4.109885, 7.245155, 3.836278], [4.113817, 4.473636, 4.448046], [6.173502, 6.550923, 15.221889], [-0.009853, 8.520497, 14.004555], [4.096576, 5.826673, 12.955199], [6.153526, 7.583829, 12.269738], [6.190824, 4.77722, 11.378481], [4.095124, 6.654488, 10.336936], [6.137626, 8.434846, 9.574565], [6.156465, 5.7245, 8.624561], [-0.008616, 7.516977, 7.535314], [4.09622, 4.730229, 7.048049], [6.155155, 6.376304, 5.707096], [-0.022947, 8.07082, 16.614332], [2.019629, 0.65972, 17.334785], [-0.022681, 2.490265, 18.377052], [-0.024471, -0.213663, 19.277959], [2.032348, 1.614658, 20.152109], [2.021586, -1.114288, 21.081985], [6.163382, 1.719307, 0.978887], [-0.002306, 3.543981, 1.837019], [0.004783, 0.860606, 2.812863], [6.159052, 2.651743, 3.813696], [6.162308, -0.110289, 4.439589], [-0.01879, 1.756534, 15.442544], [1.558528, 3.85915, 14.078942], [6.108013, 1.137706, 13.404873], [-0.013788, 2.78122, 12.178144], [-0.009761, 0.169049, 11.3397], [6.102513, 2.008334, 10.482047], [-0.00965, 3.820685, 9.58023], [-0.00696, 1.142982, 8.654399], [2.046122, 2.924829, 7.599247], [6.156082, 0.181321, 7.019103], [-0.001223, 1.822557, 5.721485], [1.978918, 3.414208, 16.723125], [4.079484, 5.329644, 17.617136], [1.990453, 7.090827, 18.320276], [1.986206, 4.388897, 19.32556], [4.079182, 6.239476, 20.222004], [4.076726, 3.482547, 21.080997], [0.012526, 6.317496, 1.01915], [2.058317, 8.140082, 1.84375], [2.063677, 5.44924, 2.825799], [0.003545, 7.244992, 3.834526], [0.002088, 4.472243, 4.420626], [1.997908, 6.545069, 15.229077], [4.092211, 8.383869, 14.010734], [-0.012777, 5.889503, 13.172177], [2.034881, 7.581237, 12.269178], [1.998253, 4.776609, 11.382125], [-0.009344, 6.624213, 10.392673], [2.053218, 8.435514, 9.571676], [2.035772, 5.723551, 8.625455], [4.097861, 7.520676, 7.507017], [-0.008265, 4.740179, 7.008963], [2.050029, 6.375014, 5.706647], [4.087858, 4.290935, 15.119712]]}}, {"cell": "clean Σ9(221) tilt boundary", "dft_version": "0.2.0", "k_mesh": [4, 4, 2], "energy_eV": -729973.9654584253, "stress_GPa": [[0.9094, 0.0, -0.0], [0.0, -0.1898, 0.0012], [-0.0, 0.0012, -0.1653]], "total_site_moment_bohr_magnetons": 0.0, "start_made_by": "relaxation in the learned potential PET-OMat", "start_angstrom": {"symbols": ["Ag", "Ag", "Ag", "Ag", "Ag", "Ag", "Ag", "Ag", "Ag", "Ag", "Ag", "Ag", "Ag", "Ag", "Ag", "Ag", "Ag", "Ag", "Ag", "Ag", "Ag", "Ag", "Ag", "Ag", "Ag", "Ag", "Ag", "Ag", "Ag", "Ag", "Ag", "Ag", "Ag", "Ag", "Ag", "Ag", "Ag", "Ag", "Ag", "Ag", "Ag", "Ag", "Ag", "Ag", "Ag", "Ag", "Ag", "Ag", "Ag", "Ag", "Ag", "Ag", "Ag", "Ag", "Ag", "Ag", "Ag", "Ag", "Ag", "Ag", "Ag", "Ag", "Ag", "Ag", "Ag", "Ag", "Ag", "Ag", "Ag", "Ag", "Ag", "Ag", "Ag", "Ag", "Ag", "Ag", "Ag", "Ag", "Ag", "Ag", "Ag", "Ag", "Ag", "Ag", "Ag", "Ag", "Ag", "Ag", "Ag", "Ag", "Ag", "Ag", "Ag", "Ag", "Ag", "Ag"], "cell": [[8.707596, 0.0, -0.0], [-0.0, 8.707596, -0.0], [0.0, -0.87076, 22.539511]], "positions": [[0.721107, 5.164327, 16.982692], [2.172373, 0.85327, 18.207372], [0.721107, 3.188183, 18.85959], [2.172373, 5.669962, 19.395938], [0.721107, -0.659623, 20.12996], [2.172373, 1.745143, 20.911504], [0.721107, 4.210205, 21.51801], [2.172373, 6.636723, 22.15543], [0.721107, 1.18628, 0.41057], [2.172373, 3.612797, 1.04799], [0.721107, 6.07786, 1.654497], [2.172373, 8.482626, 2.43604], [0.721107, 2.153041, 3.170062], [2.172373, 4.634819, 3.706411], [0.721107, 6.969732, 4.358628], [2.172373, 2.658675, 5.583309], [2.172373, 7.520952, 16.382705], [0.721107, 1.277627, 15.784224], [2.172373, 3.648886, 15.05628], [0.721107, 6.07953, 14.312937], [2.172373, -0.187838, 13.683051], [0.721107, 2.218915, 13.018023], [2.172373, 4.634779, 12.289835], [0.721107, 7.057175, 11.613167], [2.172373, 0.765828, 10.952833], [0.721107, 3.188224, 10.276165], [2.172373, 5.604088, 9.547977], [0.721107, 8.010841, 8.882949], [2.172373, 1.743473, 8.253064], [0.721107, 4.174116, 7.50972], [2.172373, 6.545376, 6.781776], [0.721107, 0.302051, 6.183296], [3.623639, 5.164327, 16.982692], [5.074905, 0.85327, 18.207372], [3.623639, 3.188183, 18.85959], [5.074905, 5.669962, 19.395938], [3.623639, -0.659623, 20.12996], [5.074905, 1.745143, 20.911504], [3.623639, 4.210205, 21.51801], [5.074905, 6.636723, 22.15543], [3.623639, 1.18628, 0.41057], [5.074905, 3.612797, 1.04799], [3.623639, 6.07786, 1.654497], [5.074905, 8.482626, 2.43604], [3.623639, 2.153041, 3.170062], [5.074905, 4.634819, 3.706411], [3.623639, 6.969732, 4.358628], [5.074905, 2.658675, 5.583309], [5.074905, 7.520952, 16.382705], [3.623639, 1.277627, 15.784224], [5.074905, 3.648886, 15.05628], [3.623639, 6.07953, 14.312937], [5.074905, -0.187838, 13.683051], [3.623639, 2.218915, 13.018023], [5.074905, 4.634779, 12.289835], [3.623639, 7.057175, 11.613167], [5.074905, 0.765828, 10.952833], [3.623639, 3.188224, 10.276165], [5.074905, 5.604088, 9.547977], [3.623639, 8.010841, 8.882949], [5.074905, 1.743473, 8.253064], [3.623639, 4.174116, 7.50972], [5.074905, 6.545376, 6.781776], [3.623639, 0.302051, 6.183296], [6.526171, 5.164327, 16.982692], [7.977437, 0.85327, 18.207372], [6.526171, 3.188183, 18.85959], [7.977437, 5.669962, 19.395938], [6.526171, -0.659623, 20.12996], [7.977437, 1.745143, 20.911504], [6.526171, 4.210205, 21.51801], [7.977437, 6.636723, 22.15543], [6.526171, 1.18628, 0.41057], [7.977437, 3.612797, 1.04799], [6.526171, 6.07786, 1.654497], [7.977437, 8.482626, 2.43604], [6.526171, 2.153041, 3.170062], [7.977437, 4.634819, 3.706411], [6.526171, 6.969732, 4.358628], [7.977437, 2.658675, 5.583309], [7.977437, 7.520952, 16.382705], [6.526171, 1.277627, 15.784224], [7.977437, 3.648886, 15.05628], [6.526171, 6.07953, 14.312937], [7.977437, -0.187838, 13.683051], [6.526171, 2.218915, 13.018023], [7.977437, 4.634779, 12.289835], [6.526171, 7.057175, 11.613167], [7.977437, 0.765828, 10.952833], [6.526171, 3.188224, 10.276165], [7.977437, 5.604088, 9.547977], [6.526171, 8.010841, 8.882949], [7.977437, 1.743473, 8.253064], [6.526171, 4.174116, 7.50972], [7.977437, 6.545376, 6.781776], [6.526171, 0.302051, 6.183296]]}, "relaxed_by_dft_angstrom": {"symbols": ["Ag", "Ag", "Ag", "Ag", "Ag", "Ag", "Ag", "Ag", "Ag", "Ag", "Ag", "Ag", "Ag", "Ag", "Ag", "Ag", "Ag", "Ag", "Ag", "Ag", "Ag", "Ag", "Ag", "Ag", "Ag", "Ag", "Ag", "Ag", "Ag", "Ag", "Ag", "Ag", "Ag", "Ag", "Ag", "Ag", "Ag", "Ag", "Ag", "Ag", "Ag", "Ag", "Ag", "Ag", "Ag", "Ag", "Ag", "Ag", "Ag", "Ag", "Ag", "Ag", "Ag", "Ag", "Ag", "Ag", "Ag", "Ag", "Ag", "Ag", "Ag", "Ag", "Ag", "Ag", "Ag", "Ag", "Ag", "Ag", "Ag", "Ag", "Ag", "Ag", "Ag", "Ag", "Ag", "Ag", "Ag", "Ag", "Ag", "Ag", "Ag", "Ag", "Ag", "Ag", "Ag", "Ag", "Ag", "Ag", "Ag", "Ag", "Ag", "Ag", "Ag", "Ag", "Ag", "Ag"], "cell": [[8.707596, 0.0, 0.0], [0.0, 8.707596, 0.0], [0.0, -0.87076, 22.539511]], "positions": [[0.721107, 5.164327, 16.982692], [2.172373, 0.85327, 18.207372], [0.721107, 3.188183, 18.85959], [2.172373, 5.669962, 19.395938], [0.721107, -0.659623, 20.12996], [2.172373, 1.745143, 20.911504], [0.721107, 4.210205, 21.51801], [2.172373, 6.636723, 22.15543], [0.721107, 1.18628, 0.41057], [2.172373, 3.612797, 1.04799], [0.721107, 6.07786, 1.654497], [2.172373, 8.482626, 2.43604], [0.721107, 2.153041, 3.170062], [2.172373, 4.634819, 3.706411], [0.721107, 6.969732, 4.358628], [2.172373, 2.658675, 5.583309], [2.172373, 7.520952, 16.382705], [0.721107, 1.277627, 15.784224], [2.172373, 3.648886, 15.05628], [0.721107, 6.07953, 14.312937], [2.172373, -0.187838, 13.683051], [0.721107, 2.218915, 13.018023], [2.172373, 4.634779, 12.289835], [0.721107, 7.057175, 11.613167], [2.172373, 0.765828, 10.952833], [0.721107, 3.188224, 10.276165], [2.172373, 5.604088, 9.547977], [0.721107, 8.010841, 8.882949], [2.172373, 1.743473, 8.253064], [0.721107, 4.174116, 7.50972], [2.172373, 6.545376, 6.781776], [0.721107, 0.302051, 6.183296], [3.623639, 5.164327, 16.982692], [5.074905, 0.85327, 18.207372], [3.623639, 3.188183, 18.85959], [5.074905, 5.669962, 19.395938], [3.623639, -0.659623, 20.12996], [5.074905, 1.745143, 20.911504], [3.623639, 4.210205, 21.51801], [5.074905, 6.636723, 22.15543], [3.623639, 1.18628, 0.41057], [5.074905, 3.612797, 1.04799], [3.623639, 6.07786, 1.654497], [5.074905, 8.482626, 2.43604], [3.623639, 2.153041, 3.170062], [5.074905, 4.634819, 3.706411], [3.623639, 6.969732, 4.358628], [5.074905, 2.658675, 5.583309], [5.074905, 7.520952, 16.382705], [3.623639, 1.277627, 15.784224], [5.074905, 3.648886, 15.05628], [3.623639, 6.07953, 14.312937], [5.074905, -0.187838, 13.683051], [3.623639, 2.218915, 13.018023], [5.074905, 4.634779, 12.289835], [3.623639, 7.057175, 11.613167], [5.074905, 0.765828, 10.952833], [3.623639, 3.188224, 10.276165], [5.074905, 5.604088, 9.547977], [3.623639, 8.010841, 8.882949], [5.074905, 1.743473, 8.253064], [3.623639, 4.174116, 7.50972], [5.074905, 6.545376, 6.781776], [3.623639, 0.302051, 6.183296], [6.526171, 5.164327, 16.982692], [7.977437, 0.85327, 18.207372], [6.526171, 3.188183, 18.85959], [7.977437, 5.669962, 19.395938], [6.526171, -0.659623, 20.12996], [7.977437, 1.745143, 20.911504], [6.526171, 4.210205, 21.51801], [7.977437, 6.636723, 22.15543], [6.526171, 1.18628, 0.41057], [7.977437, 3.612797, 1.04799], [6.526171, 6.07786, 1.654497], [7.977437, 8.482626, 2.43604], [6.526171, 2.153041, 3.170062], [7.977437, 4.634819, 3.706411], [6.526171, 6.969732, 4.358628], [7.977437, 2.658675, 5.583309], [7.977437, 7.520952, 16.382705], [6.526171, 1.277627, 15.784224], [7.977437, 3.648886, 15.05628], [6.526171, 6.07953, 14.312937], [7.977437, -0.187838, 13.683051], [6.526171, 2.218915, 13.018023], [7.977437, 4.634779, 12.289835], [6.526171, 7.057175, 11.613167], [7.977437, 0.765828, 10.952833], [6.526171, 3.188224, 10.276165], [7.977437, 5.604088, 9.547977], [6.526171, 8.010841, 8.882949], [7.977437, 1.743473, 8.253064], [6.526171, 4.174116, 7.50972], [7.977437, 6.545376, 6.781776], [6.526171, 0.302051, 6.183296]]}}, {"cell": "Σ9(221) tilt boundary with one Hg", "site": "in place of one Ag, 0.0 Å from site 1, with like sites only 2.90 Å apart, 10 neighbours at 2.77–2.93 Å and the next at 3.98", "energy_from_the_grain_eV": -0.092, "k_mesh": [4, 4, 2], "energy_eV": -736197.8941451112, "stress_GPa": [[0.7081, -0.0, -0.0], [-0.0, -0.4437, -0.0077], [-0.0, -0.0077, -0.4614]], "total_site_moment_bohr_magnetons": 0.0, "start_made_by": "relaxation in the learned potential PET-OMat", "start_angstrom": {"symbols": ["Ag", "Ag", "Ag", "Ag", "Ag", "Ag", "Ag", "Ag", "Ag", "Ag", "Ag", "Ag", "Ag", "Ag", "Ag", "Ag", "Ag", "Ag", "Ag", "Ag", "Ag", "Ag", "Ag", "Ag", "Ag", "Ag", "Ag", "Ag", "Ag", "Ag", "Ag", "Ag", "Ag", "Ag", "Ag", "Ag", "Ag", "Ag", "Ag", "Ag", "Ag", "Ag", "Ag", "Ag", "Ag", "Ag", "Ag", "Ag", "Ag", "Ag", "Ag", "Ag", "Ag", "Ag", "Ag", "Ag", "Ag", "Ag", "Ag", "Ag", "Ag", "Ag", "Ag", "Ag", "Ag", "Ag", "Ag", "Ag", "Ag", "Ag", "Ag", "Ag", "Ag", "Ag", "Ag", "Ag", "Ag", "Ag", "Hg", "Ag", "Ag", "Ag", "Ag", "Ag", "Ag", "Ag", "Ag", "Ag", "Ag", "Ag", "Ag", "Ag", "Ag", "Ag", "Ag", "Ag"], "cell": [[8.707596, 0.0, 0.0], [0.0, 8.707596, 0.0], [0.0, -0.87076, 22.539511]], "positions": [[0.722032, 5.168776, 16.984958], [2.173317, 0.862475, 18.205759], [0.722486, 3.193437, 18.85829], [2.173317, 5.672991, 19.393392], [0.721541, -0.657689, 20.119877], [2.173317, 1.747163, 20.90519], [0.723669, 4.208361, 21.51428], [2.173317, 6.638226, 22.144224], [0.724726, 1.188351, 0.397341], [2.173317, 3.605786, 1.045208], [0.726554, 6.075107, 1.644655], [2.173317, 8.48004, 2.420393], [0.725027, 2.137846, 3.177133], [2.173317, 4.625812, 3.696386], [0.746695, 6.970976, 4.362523], [2.173317, 2.671621, 5.591191], [2.173317, 7.52449, 16.392134], [0.722818, 1.281747, 15.787263], [2.173317, 3.654945, 15.064064], [0.72247, 6.085523, 14.321033], [2.173317, -0.182078, 13.69271], [0.723017, 2.226499, 13.02914], [2.173317, 4.642737, 12.299763], [0.72198, 7.065295, 11.625629], [2.173317, 0.775344, 10.965189], [0.722722, 3.196873, 10.289845], [2.173317, 5.61408, 9.560908], [0.72361, 8.025912, 8.901671], [2.173317, 1.756504, 8.263334], [0.722619, 4.180081, 7.522986], [2.173317, 6.554745, 6.801071], [0.726884, 0.311957, 6.191911], [3.624602, 5.168776, 16.984958], [5.075253, 0.862792, 18.204522], [3.624148, 3.193437, 18.85829], [5.07537, 5.67143, 19.394526], [3.625093, -0.657689, 20.119877], [5.075461, 1.745526, 20.903582], [3.622965, 4.208361, 21.51428], [5.074959, 6.6355, 22.143515], [3.621908, 1.188351, 0.397341], [5.07431, 3.604409, 1.038489], [3.62008, 6.075107, 1.644655], [5.064419, 8.489112, 2.402957], [3.621608, 2.137846, 3.177133], [5.05682, 4.610122, 3.68549], [3.59994, 6.970976, 4.362523], [5.076511, 2.667627, 5.592789], [5.075506, 7.524433, 16.391588], [3.623816, 1.281747, 15.787263], [5.075683, 3.653523, 15.064888], [3.624164, 6.085523, 14.321033], [5.075278, -0.182409, 13.695312], [3.623617, 2.226499, 13.02914], [5.075526, 4.641045, 12.302694], [3.624654, 7.065295, 11.625629], [5.074587, 0.776327, 10.972055], [3.623912, 3.196873, 10.289845], [5.075114, 5.60957, 9.568218], [3.623024, 8.025912, 8.901671], [5.071408, 1.755474, 8.271572], [3.624016, 4.180081, 7.522986], [5.05829, 6.558071, 6.832702], [3.61975, 0.311957, 6.191911], [6.527115, 5.169848, 16.985873], [7.978977, 0.862792, 18.204522], [6.527115, 3.192121, 18.855188], [7.97886, 5.67143, 19.394526], [6.527115, -0.658591, 20.117277], [7.978769, 1.745526, 20.903582], [6.527115, 4.206142, 21.508337], [7.979272, 6.6355, 22.143515], [6.527115, 1.187162, 0.393612], [7.97992, 3.604409, 1.038489], [6.527115, 6.065795, 1.630277], [7.989812, 8.489112, 2.402957], [6.527115, 2.147754, 3.168945], [7.99741, 4.610122, 3.68549], [6.527115, 6.980549, 4.387489], [7.97772, 2.667627, 5.592789], [7.978724, 7.524433, 16.391588], [6.527115, 1.280996, 15.787994], [7.978547, 3.653523, 15.064888], [6.527115, 6.085264, 14.323434], [7.978952, -0.182409, 13.695312], [6.527115, 2.225484, 13.031666], [7.978705, 4.641045, 12.302694], [6.527115, 7.063508, 11.632429], [7.979643, 0.776327, 10.972055], [6.527115, 3.194632, 10.29305], [7.979116, 5.60957, 9.568218], [6.527115, 8.021969, 8.921293], [7.982823, 1.755474, 8.271572], [6.527115, 4.179273, 7.528029], [7.995941, 6.558071, 6.832702], [6.527115, 0.328183, 6.244118]]}, "relaxed_by_dft_angstrom": {"symbols": ["Ag", "Ag", "Ag", "Ag", "Ag", "Ag", "Ag", "Ag", "Ag", "Ag", "Ag", "Ag", "Ag", "Ag", "Ag", "Ag", "Ag", "Ag", "Ag", "Ag", "Ag", "Ag", "Ag", "Ag", "Ag", "Ag", "Ag", "Ag", "Ag", "Ag", "Ag", "Ag", "Ag", "Ag", "Ag", "Ag", "Ag", "Ag", "Ag", "Ag", "Ag", "Ag", "Ag", "Ag", "Ag", "Ag", "Ag", "Ag", "Ag", "Ag", "Ag", "Ag", "Ag", "Ag", "Ag", "Ag", "Ag", "Ag", "Ag", "Ag", "Ag", "Ag", "Ag", "Ag", "Ag", "Ag", "Ag", "Ag", "Ag", "Ag", "Ag", "Ag", "Ag", "Ag", "Ag", "Ag", "Ag", "Ag", "Hg", "Ag", "Ag", "Ag", "Ag", "Ag", "Ag", "Ag", "Ag", "Ag", "Ag", "Ag", "Ag", "Ag", "Ag", "Ag", "Ag", "Ag"], "cell": [[8.707596, 0.0, 0.0], [0.0, 8.707596, 0.0], [0.0, -0.87076, 22.539511]], "positions": [[0.722032, 5.168776, 16.984958], [2.173317, 0.862475, 18.205759], [0.722486, 3.193437, 18.85829], [2.173317, 5.672991, 19.393392], [0.721541, -0.657689, 20.119877], [2.173317, 1.747163, 20.90519], [0.723669, 4.208361, 21.51428], [2.173317, 6.638226, 22.144224], [0.724726, 1.188351, 0.397341], [2.173317, 3.605786, 1.045208], [0.726554, 6.075107, 1.644655], [2.173317, 8.48004, 2.420393], [0.725027, 2.137846, 3.177133], [2.173317, 4.625812, 3.696386], [0.746695, 6.970976, 4.362523], [2.173317, 2.671621, 5.591191], [2.173317, 7.52449, 16.392134], [0.722818, 1.281747, 15.787263], [2.173317, 3.654945, 15.064064], [0.72247, 6.085523, 14.321033], [2.173317, -0.182078, 13.69271], [0.723017, 2.226499, 13.02914], [2.173317, 4.642737, 12.299763], [0.72198, 7.065295, 11.625629], [2.173317, 0.775344, 10.965189], [0.722722, 3.196873, 10.289845], [2.173317, 5.61408, 9.560908], [0.72361, 8.025912, 8.901671], [2.173317, 1.756504, 8.263334], [0.722619, 4.180081, 7.522986], [2.173317, 6.554745, 6.801071], [0.726884, 0.311957, 6.191911], [3.624602, 5.168776, 16.984958], [5.075253, 0.862792, 18.204522], [3.624148, 3.193437, 18.85829], [5.07537, 5.67143, 19.394526], [3.625093, -0.657689, 20.119877], [5.075461, 1.745526, 20.903582], [3.622965, 4.208361, 21.51428], [5.074959, 6.6355, 22.143515], [3.621908, 1.188351, 0.397341], [5.07431, 3.604409, 1.038489], [3.62008, 6.075107, 1.644655], [5.064419, 8.489112, 2.402957], [3.621608, 2.137846, 3.177133], [5.05682, 4.610122, 3.68549], [3.59994, 6.970976, 4.362523], [5.076511, 2.667627, 5.592789], [5.075506, 7.524433, 16.391588], [3.623816, 1.281747, 15.787263], [5.075683, 3.653523, 15.064888], [3.624164, 6.085523, 14.321033], [5.075278, -0.182409, 13.695312], [3.623617, 2.226499, 13.02914], [5.075526, 4.641045, 12.302694], [3.624654, 7.065295, 11.625629], [5.074587, 0.776327, 10.972055], [3.623912, 3.196873, 10.289845], [5.075114, 5.60957, 9.568218], [3.623024, 8.025912, 8.901671], [5.071408, 1.755474, 8.271572], [3.624016, 4.180081, 7.522986], [5.05829, 6.558071, 6.832702], [3.61975, 0.311957, 6.191911], [6.527115, 5.169848, 16.985873], [7.978977, 0.862792, 18.204522], [6.527115, 3.192121, 18.855188], [7.97886, 5.67143, 19.394526], [6.527115, -0.658591, 20.117277], [7.978769, 1.745526, 20.903582], [6.527115, 4.206142, 21.508337], [7.979272, 6.6355, 22.143515], [6.527115, 1.187162, 0.393612], [7.97992, 3.604409, 1.038489], [6.527115, 6.065795, 1.630277], [7.989812, 8.489112, 2.402957], [6.527115, 2.147754, 3.168945], [7.99741, 4.610122, 3.68549], [6.527115, 6.980549, 4.387489], [7.97772, 2.667627, 5.592789], [7.978724, 7.524433, 16.391588], [6.527115, 1.280996, 15.787994], [7.978547, 3.653523, 15.064888], [6.527115, 6.085264, 14.323434], [7.978952, -0.182409, 13.695312], [6.527115, 2.225484, 13.031666], [7.978705, 4.641045, 12.302694], [6.527115, 7.063508, 11.632429], [7.979643, 0.776327, 10.972055], [6.527115, 3.194632, 10.29305], [7.979116, 5.60957, 9.568218], [6.527115, 8.021969, 8.921293], [7.982823, 1.755474, 8.271572], [6.527115, 4.179273, 7.528029], [7.995941, 6.558071, 6.832702], [6.527115, 0.328183, 6.244118]]}}, {"cell": "Σ9(221) tilt boundary with one Hg", "site": "in place of one Ag, 0.1 Å from site 3, with like sites only 2.90 Å apart, 10 neighbours at 2.75–2.97 Å and the next at 3.48", "energy_from_the_grain_eV": -0.04, "k_mesh": [4, 4, 2], "energy_eV": -736197.8439032123, "stress_GPa": [[0.7337, -0.0, -0.0], [-0.0, -0.4452, 0.0219], [-0.0, 0.0219, -0.3898]], "total_site_moment_bohr_magnetons": 0.0, "start_made_by": "relaxation in the learned potential PET-OMat", "start_angstrom": {"symbols": ["Ag", "Ag", "Ag", "Ag", "Ag", "Ag", "Ag", "Ag", "Ag", "Ag", "Ag", "Ag", "Ag", "Ag", "Ag", "Ag", "Ag", "Ag", "Ag", "Ag", "Ag", "Ag", "Ag", "Ag", "Ag", "Ag", "Ag", "Ag", "Ag", "Ag", "Ag", "Ag", "Ag", "Ag", "Ag", "Ag", "Ag", "Ag", "Ag", "Ag", "Ag", "Ag", "Ag", "Ag", "Ag", "Ag", "Ag", "Ag", "Ag", "Ag", "Ag", "Ag", "Ag", "Ag", "Ag", "Ag", "Ag", "Ag", "Ag", "Ag", "Ag", "Ag", "Ag", "Hg", "Ag", "Ag", "Ag", "Ag", "Ag", "Ag", "Ag", "Ag", "Ag", "Ag", "Ag", "Ag", "Ag", "Ag", "Ag", "Ag", "Ag", "Ag", "Ag", "Ag", "Ag", "Ag", "Ag", "Ag", "Ag", "Ag", "Ag", "Ag", "Ag", "Ag", "Ag", "Ag"], "cell": [[8.707596, 0.0, 0.0], [0.0, 8.707596, 0.0], [0.0, -0.87076, 22.539511]], "positions": [[0.720898, 5.165918, 16.987834], [2.172757, 0.861725, 18.209296], [0.722446, 3.193531, 18.865029], [2.172985, 5.676142, 19.394655], [0.721247, -0.654364, 20.127721], [2.173127, 1.74624, 20.911536], [0.721672, 4.214395, 21.517579], [2.172229, 6.64176, 22.149144], [0.72144, 1.189212, 0.412228], [2.172512, 3.612556, 1.040456], [0.720405, 6.08391, 1.648511], [2.172429, 8.48256, 2.431906], [0.720864, 2.151541, 3.175144], [2.167495, 4.63419, 3.683706], [0.716309, 6.966712, 4.356893], [2.153057, 2.711797, 5.595559], [2.173347, 7.522681, 16.394543], [0.722388, 1.278471, 15.789112], [2.17295, 3.650474, 15.065178], [0.722644, 6.083176, 14.32448], [2.173388, -0.185241, 13.693965], [0.722386, 2.220281, 13.027677], [2.173242, 4.63779, 12.302928], [0.72082, 7.062506, 11.627385], [2.172958, 0.767528, 10.963849], [0.719027, 3.193119, 10.295142], [2.171702, 5.612145, 9.567776], [0.720894, 8.012703, 8.889805], [2.161738, 1.756011, 8.273284], [0.715536, 4.181538, 7.541615], [2.161058, 6.521818, 6.783722], [0.697639, 0.312952, 6.176623], [3.624583, 5.165481, 16.987528], [5.076409, 0.861725, 18.209296], [3.624583, 3.192464, 18.862837], [5.076182, 5.676142, 19.394655], [3.624583, -0.655061, 20.126976], [5.07604, 1.74624, 20.911536], [3.624583, 4.214213, 21.5126], [5.076937, 6.64176, 22.149144], [3.624583, 1.18688, 0.410771], [5.076654, 3.612556, 1.040456], [3.624583, 6.079915, 1.638752], [5.076737, 8.48256, 2.431906], [3.624583, 2.159382, 3.173114], [5.081672, 4.63419, 3.683706], [3.624583, 6.932187, 4.337803], [5.09611, 2.711797, 5.595559], [5.075819, 7.522681, 16.394543], [3.624583, 1.278833, 15.790188], [5.076216, 3.650474, 15.065178], [3.624583, 6.08174, 14.325574], [5.075778, -0.185241, 13.693965], [3.624583, 2.220999, 13.029475], [5.075924, 4.63779, 12.302928], [3.624583, 7.058739, 11.633591], [5.076208, 0.767528, 10.963849], [3.624583, 3.190818, 10.292852], [5.077464, 5.612145, 9.567776], [3.624583, 8.005952, 8.909415], [5.087428, 1.756011, 8.273284], [3.624583, 4.184843, 7.541539], [5.088109, 6.521818, 6.783722], [3.624583, 0.317187, 6.122291], [6.528268, 5.165918, 16.987834], [7.978381, 0.863142, 18.209629], [6.52672, 3.193531, 18.865029], [7.978381, 5.674605, 19.39908], [6.527919, -0.654364, 20.127721], [7.978381, 1.748442, 20.914208], [6.527494, 4.214395, 21.517579], [7.978381, 6.642573, 22.153952], [6.527726, 1.189212, 0.412228], [7.978381, 3.615128, 1.046516], [6.528761, 6.08391, 1.648511], [7.978381, 8.486201, 2.437292], [6.528302, 2.151541, 3.175144], [7.978381, 4.633173, 3.695254], [6.532858, 6.966712, 4.356893], [7.978381, 2.687459, 5.594925], [7.978381, 7.523591, 16.393845], [6.526778, 1.278471, 15.789112], [7.978381, 3.649665, 15.064439], [6.526522, 6.083176, 14.32448], [7.978381, -0.184978, 13.694105], [6.52678, 2.220281, 13.027677], [7.978381, 4.639215, 12.305976], [6.528346, 7.062506, 11.627385], [7.978381, 0.767803, 10.962391], [6.530139, 3.193119, 10.295142], [7.978381, 5.612646, 9.569084], [6.528273, 8.012703, 8.889805], [7.978381, 1.746409, 8.262902], [6.53363, 4.181538, 7.541615], [7.978381, 6.546979, 6.789336], [6.551527, 0.312952, 6.176623]]}, "relaxed_by_dft_angstrom": {"symbols": ["Ag", "Ag", "Ag", "Ag", "Ag", "Ag", "Ag", "Ag", "Ag", "Ag", "Ag", "Ag", "Ag", "Ag", "Ag", "Ag", "Ag", "Ag", "Ag", "Ag", "Ag", "Ag", "Ag", "Ag", "Ag", "Ag", "Ag", "Ag", "Ag", "Ag", "Ag", "Ag", "Ag", "Ag", "Ag", "Ag", "Ag", "Ag", "Ag", "Ag", "Ag", "Ag", "Ag", "Ag", "Ag", "Ag", "Ag", "Ag", "Ag", "Ag", "Ag", "Ag", "Ag", "Ag", "Ag", "Ag", "Ag", "Ag", "Ag", "Ag", "Ag", "Ag", "Ag", "Hg", "Ag", "Ag", "Ag", "Ag", "Ag", "Ag", "Ag", "Ag", "Ag", "Ag", "Ag", "Ag", "Ag", "Ag", "Ag", "Ag", "Ag", "Ag", "Ag", "Ag", "Ag", "Ag", "Ag", "Ag", "Ag", "Ag", "Ag", "Ag", "Ag", "Ag", "Ag", "Ag"], "cell": [[8.707596, 0.0, 0.0], [0.0, 8.707596, 0.0], [0.0, -0.87076, 22.539511]], "positions": [[0.720898, 5.165918, 16.987834], [2.172757, 0.861725, 18.209296], [0.722446, 3.193531, 18.865029], [2.172985, 5.676142, 19.394655], [0.721247, -0.654364, 20.127721], [2.173127, 1.74624, 20.911536], [0.721672, 4.214395, 21.517579], [2.172229, 6.64176, 22.149144], [0.72144, 1.189212, 0.412228], [2.172512, 3.612556, 1.040456], [0.720405, 6.08391, 1.648511], [2.172429, 8.48256, 2.431906], [0.720864, 2.151541, 3.175144], [2.167495, 4.63419, 3.683706], [0.716309, 6.966712, 4.356893], [2.153057, 2.711797, 5.595559], [2.173347, 7.522681, 16.394543], [0.722388, 1.278471, 15.789112], [2.17295, 3.650474, 15.065178], [0.722644, 6.083176, 14.32448], [2.173388, -0.185241, 13.693965], [0.722386, 2.220281, 13.027677], [2.173242, 4.63779, 12.302928], [0.72082, 7.062506, 11.627385], [2.172958, 0.767528, 10.963849], [0.719027, 3.193119, 10.295142], [2.171702, 5.612145, 9.567776], [0.720894, 8.012703, 8.889805], [2.161738, 1.756011, 8.273284], [0.715536, 4.181538, 7.541615], [2.161058, 6.521818, 6.783722], [0.697639, 0.312952, 6.176623], [3.624583, 5.165481, 16.987528], [5.076409, 0.861725, 18.209296], [3.624583, 3.192464, 18.862837], [5.076182, 5.676142, 19.394655], [3.624583, -0.655061, 20.126976], [5.07604, 1.74624, 20.911536], [3.624583, 4.214213, 21.5126], [5.076937, 6.64176, 22.149144], [3.624583, 1.18688, 0.410771], [5.076654, 3.612556, 1.040456], [3.624583, 6.079915, 1.638752], [5.076737, 8.48256, 2.431906], [3.624583, 2.159382, 3.173114], [5.081672, 4.63419, 3.683706], [3.624583, 6.932187, 4.337803], [5.09611, 2.711797, 5.595559], [5.075819, 7.522681, 16.394543], [3.624583, 1.278833, 15.790188], [5.076216, 3.650474, 15.065178], [3.624583, 6.08174, 14.325574], [5.075778, -0.185241, 13.693965], [3.624583, 2.220999, 13.029475], [5.075924, 4.63779, 12.302928], [3.624583, 7.058739, 11.633591], [5.076208, 0.767528, 10.963849], [3.624583, 3.190818, 10.292852], [5.077464, 5.612145, 9.567776], [3.624583, 8.005952, 8.909415], [5.087428, 1.756011, 8.273284], [3.624583, 4.184843, 7.541539], [5.088109, 6.521818, 6.783722], [3.624583, 0.317187, 6.122291], [6.528268, 5.165918, 16.987834], [7.978381, 0.863142, 18.209629], [6.52672, 3.193531, 18.865029], [7.978381, 5.674605, 19.39908], [6.527919, -0.654364, 20.127721], [7.978381, 1.748442, 20.914208], [6.527494, 4.214395, 21.517579], [7.978381, 6.642573, 22.153952], [6.527726, 1.189212, 0.412228], [7.978381, 3.615128, 1.046516], [6.528761, 6.08391, 1.648511], [7.978381, 8.486201, 2.437292], [6.528302, 2.151541, 3.175144], [7.978381, 4.633173, 3.695254], [6.532858, 6.966712, 4.356893], [7.978381, 2.687459, 5.594925], [7.978381, 7.523591, 16.393845], [6.526778, 1.278471, 15.789112], [7.978381, 3.649665, 15.064439], [6.526522, 6.083176, 14.32448], [7.978381, -0.184978, 13.694105], [6.52678, 2.220281, 13.027677], [7.978381, 4.639215, 12.305976], [6.528346, 7.062506, 11.627385], [7.978381, 0.767803, 10.962391], [6.530139, 3.193119, 10.295142], [7.978381, 5.612646, 9.569084], [6.528273, 8.012703, 8.889805], [7.978381, 1.746409, 8.262902], [6.53363, 4.181538, 7.541615], [7.978381, 6.546979, 6.789336], [6.551527, 0.312952, 6.176623]]}}, {"cell": "Σ9(221) tilt boundary with one Hg", "site": "in place of one Ag, 0.1 Å from site 4, with like sites only 2.90 Å apart, 11 neighbours at 2.87–3.02 Å and the next at 3.58", "energy_from_the_grain_eV": -0.039, "k_mesh": [4, 4, 2], "energy_eV": -736197.8433767604, "stress_GPa": [[0.7126, -0.0, -0.0], [-0.0, -0.414, 0.0514], [-0.0, 0.0514, -0.3845]], "total_site_moment_bohr_magnetons": 0.0, "start_made_by": "relaxation in the learned potential PET-OMat", "start_angstrom": {"symbols": ["Ag", "Ag", "Ag", "Ag", "Ag", "Ag", "Ag", "Ag", "Ag", "Ag", "Ag", "Ag", "Ag", "Ag", "Ag", "Ag", "Ag", "Hg", "Ag", "Ag", "Ag", "Ag", "Ag", "Ag", "Ag", "Ag", "Ag", "Ag", "Ag", "Ag", "Ag", "Ag", "Ag", "Ag", "Ag", "Ag", "Ag", "Ag", "Ag", "Ag", "Ag", "Ag", "Ag", "Ag", "Ag", "Ag", "Ag", "Ag", "Ag", "Ag", "Ag", "Ag", "Ag", "Ag", "Ag", "Ag", "Ag", "Ag", "Ag", "Ag", "Ag", "Ag", "Ag", "Ag", "Ag", "Ag", "Ag", "Ag", "Ag", "Ag", "Ag", "Ag", "Ag", "Ag", "Ag", "Ag", "Ag", "Ag", "Ag", "Ag", "Ag", "Ag", "Ag", "Ag", "Ag", "Ag", "Ag", "Ag", "Ag", "Ag", "Ag", "Ag", "Ag", "Ag", "Ag", "Ag"], "cell": [[8.707596, 0.0, 0.0], [0.0, 8.707596, 0.0], [0.0, -0.87076, 22.539511]], "positions": [[0.722051, 5.158473, 16.987567], [2.192419, 0.839908, 18.246082], [0.722051, 3.189793, 18.885451], [2.174264, 5.67492, 19.398383], [0.722051, -0.664718, 20.151385], [2.173227, 1.744399, 20.930677], [0.722051, 4.214475, 21.530519], [2.173376, 6.634071, 22.169897], [0.722051, 1.184705, 0.426073], [2.173328, 3.612936, 1.05938], [0.722051, 6.078268, 1.665214], [2.173748, 8.482257, 2.44733], [0.722051, 2.151133, 3.180683], [2.17313, 4.635312, 3.713337], [0.722051, 6.969723, 4.36409], [2.173636, 2.664228, 5.588477], [2.189711, 7.50535, 16.401631], [0.722051, 1.331514, 15.825565], [2.186755, 3.685614, 15.028679], [0.722051, 6.097949, 14.314401], [2.183254, -0.190144, 13.66939], [0.722051, 2.231836, 12.991288], [2.173894, 4.649571, 12.280444], [0.722051, 7.067744, 11.606181], [2.174357, 0.773615, 10.945088], [0.722051, 3.199357, 10.266465], [2.173348, 5.613914, 9.544815], [0.722051, 8.018443, 8.87725], [2.173751, 1.749231, 8.250762], [0.722051, 4.182112, 7.50801], [2.173406, 6.551288, 6.78318], [0.722051, 0.307864, 6.178366], [3.63063, 5.151891, 16.988037], [5.075849, 0.849326, 18.225712], [3.625671, 3.189297, 18.877497], [5.075849, 5.669583, 19.404413], [3.627934, -0.6657, 20.152999], [5.075849, 1.744049, 20.926297], [3.624001, 4.212047, 21.528529], [5.075849, 6.632752, 22.171369], [3.625091, 1.184951, 0.424665], [5.075849, 3.613662, 1.057958], [3.624519, 6.076982, 1.664649], [5.075849, 8.482336, 2.447297], [3.624793, 2.151531, 3.180236], [5.075849, 4.634813, 3.712937], [3.625177, 6.968152, 4.365172], [5.075849, 2.66492, 5.589447], [5.075849, 7.520447, 16.393714], [3.644896, 1.287727, 15.791718], [5.075849, 3.660699, 15.042075], [3.628218, 6.09226, 14.314314], [5.075849, -0.179937, 13.685033], [3.628307, 2.22551, 13.007923], [5.075849, 4.646133, 12.286539], [3.628071, 7.064488, 11.607438], [5.075849, 0.770996, 10.947853], [3.6257, 3.196609, 10.272563], [5.075849, 5.611012, 9.545791], [3.62431, 8.0183, 8.879441], [5.075849, 1.748644, 8.252299], [3.624302, 4.181114, 7.510109], [5.075849, 6.551963, 6.785554], [3.624698, 0.307429, 6.179156], [6.521068, 5.151891, 16.988037], [7.959279, 0.839908, 18.246082], [6.526027, 3.189297, 18.877497], [7.977434, 5.67492, 19.398383], [6.523764, -0.6657, 20.152999], [7.978471, 1.744399, 20.930677], [6.527697, 4.212047, 21.528529], [7.978322, 6.634071, 22.169897], [6.526608, 1.184951, 0.424665], [7.97837, 3.612936, 1.05938], [6.527179, 6.076982, 1.664649], [7.97795, 8.482257, 2.44733], [6.526905, 2.151531, 3.180236], [7.978568, 4.635312, 3.713337], [6.526521, 6.968152, 4.365172], [7.978062, 2.664228, 5.588477], [7.961987, 7.50535, 16.401631], [6.506803, 1.287727, 15.791718], [7.964944, 3.685614, 15.028679], [6.52348, 6.09226, 14.314314], [7.968444, -0.190144, 13.66939], [6.523391, 2.22551, 13.007923], [7.977804, 4.649571, 12.280444], [6.523627, 7.064488, 11.607438], [7.977341, 0.773615, 10.945088], [6.525998, 3.196609, 10.272563], [7.978351, 5.613914, 9.544815], [6.527388, 8.0183, 8.879441], [7.977947, 1.749231, 8.250762], [6.527396, 4.181114, 7.510109], [7.978292, 6.551288, 6.78318], [6.527001, 0.307429, 6.179156]]}, "relaxed_by_dft_angstrom": {"symbols": ["Ag", "Ag", "Ag", "Ag", "Ag", "Ag", "Ag", "Ag", "Ag", "Ag", "Ag", "Ag", "Ag", "Ag", "Ag", "Ag", "Ag", "Hg", "Ag", "Ag", "Ag", "Ag", "Ag", "Ag", "Ag", "Ag", "Ag", "Ag", "Ag", "Ag", "Ag", "Ag", "Ag", "Ag", "Ag", "Ag", "Ag", "Ag", "Ag", "Ag", "Ag", "Ag", "Ag", "Ag", "Ag", "Ag", "Ag", "Ag", "Ag", "Ag", "Ag", "Ag", "Ag", "Ag", "Ag", "Ag", "Ag", "Ag", "Ag", "Ag", "Ag", "Ag", "Ag", "Ag", "Ag", "Ag", "Ag", "Ag", "Ag", "Ag", "Ag", "Ag", "Ag", "Ag", "Ag", "Ag", "Ag", "Ag", "Ag", "Ag", "Ag", "Ag", "Ag", "Ag", "Ag", "Ag", "Ag", "Ag", "Ag", "Ag", "Ag", "Ag", "Ag", "Ag", "Ag", "Ag"], "cell": [[8.707596, 0.0, 0.0], [0.0, 8.707596, 0.0], [0.0, -0.87076, 22.539511]], "positions": [[0.722051, 5.158473, 16.987567], [2.192419, 0.839908, 18.246082], [0.722051, 3.189793, 18.885451], [2.174264, 5.67492, 19.398383], [0.722051, -0.664718, 20.151385], [2.173227, 1.744399, 20.930677], [0.722051, 4.214475, 21.530519], [2.173376, 6.634071, 22.169897], [0.722051, 1.184705, 0.426073], [2.173328, 3.612936, 1.05938], [0.722051, 6.078268, 1.665214], [2.173748, 8.482257, 2.44733], [0.722051, 2.151133, 3.180683], [2.17313, 4.635312, 3.713337], [0.722051, 6.969723, 4.36409], [2.173636, 2.664228, 5.588477], [2.189711, 7.50535, 16.401631], [0.722051, 1.331514, 15.825565], [2.186755, 3.685614, 15.028679], [0.722051, 6.097949, 14.314401], [2.183254, -0.190144, 13.66939], [0.722051, 2.231836, 12.991288], [2.173894, 4.649571, 12.280444], [0.722051, 7.067744, 11.606181], [2.174357, 0.773615, 10.945088], [0.722051, 3.199357, 10.266465], [2.173348, 5.613914, 9.544815], [0.722051, 8.018443, 8.87725], [2.173751, 1.749231, 8.250762], [0.722051, 4.182112, 7.50801], [2.173406, 6.551288, 6.78318], [0.722051, 0.307864, 6.178366], [3.63063, 5.151891, 16.988037], [5.075849, 0.849326, 18.225712], [3.625671, 3.189297, 18.877497], [5.075849, 5.669583, 19.404413], [3.627934, -0.6657, 20.152999], [5.075849, 1.744049, 20.926297], [3.624001, 4.212047, 21.528529], [5.075849, 6.632752, 22.171369], [3.625091, 1.184951, 0.424665], [5.075849, 3.613662, 1.057958], [3.624519, 6.076982, 1.664649], [5.075849, 8.482336, 2.447297], [3.624793, 2.151531, 3.180236], [5.075849, 4.634813, 3.712937], [3.625177, 6.968152, 4.365172], [5.075849, 2.66492, 5.589447], [5.075849, 7.520447, 16.393714], [3.644896, 1.287727, 15.791718], [5.075849, 3.660699, 15.042075], [3.628218, 6.09226, 14.314314], [5.075849, -0.179937, 13.685033], [3.628307, 2.22551, 13.007923], [5.075849, 4.646133, 12.286539], [3.628071, 7.064488, 11.607438], [5.075849, 0.770996, 10.947853], [3.6257, 3.196609, 10.272563], [5.075849, 5.611012, 9.545791], [3.62431, 8.0183, 8.879441], [5.075849, 1.748644, 8.252299], [3.624302, 4.181114, 7.510109], [5.075849, 6.551963, 6.785554], [3.624698, 0.307429, 6.179156], [6.521068, 5.151891, 16.988037], [7.959279, 0.839908, 18.246082], [6.526027, 3.189297, 18.877497], [7.977434, 5.67492, 19.398383], [6.523764, -0.6657, 20.152999], [7.978471, 1.744399, 20.930677], [6.527697, 4.212047, 21.528529], [7.978322, 6.634071, 22.169897], [6.526608, 1.184951, 0.424665], [7.97837, 3.612936, 1.05938], [6.527179, 6.076982, 1.664649], [7.97795, 8.482257, 2.44733], [6.526905, 2.151531, 3.180236], [7.978568, 4.635312, 3.713337], [6.526521, 6.968152, 4.365172], [7.978062, 2.664228, 5.588477], [7.961987, 7.50535, 16.401631], [6.506803, 1.287727, 15.791718], [7.964944, 3.685614, 15.028679], [6.52348, 6.09226, 14.314314], [7.968444, -0.190144, 13.66939], [6.523391, 2.22551, 13.007923], [7.977804, 4.649571, 12.280444], [6.523627, 7.064488, 11.607438], [7.977341, 0.773615, 10.945088], [6.525998, 3.196609, 10.272563], [7.978351, 5.613914, 9.544815], [6.527388, 8.0183, 8.879441], [7.977947, 1.749231, 8.250762], [6.527396, 4.181114, 7.510109], [7.978292, 6.551288, 6.78318], [6.527001, 0.307429, 6.179156]]}}, {"cell": "clean Σ5(100) twist boundary", "dft_version": "0.2.0", "k_mesh": [4, 4, 2], "energy_eV": -760389.0121489483, "stress_GPa": [[1.06, -0.0286, 0.0035], [-0.0286, 1.1029, 0.0017], [0.0035, 0.0017, 0.3469]], "total_site_moment_bohr_magnetons": 0.0, "start_made_by": "relaxation in the learned potential PET-OMat", "start_angstrom": {"symbols": ["Ag", "Ag", "Ag", "Ag", "Ag", "Ag", "Ag", "Ag", "Ag", "Ag", "Ag", "Ag", "Ag", "Ag", "Ag", "Ag", "Ag", "Ag", "Ag", "Ag", "Ag", "Ag", "Ag", "Ag", "Ag", "Ag", "Ag", "Ag", "Ag", "Ag", "Ag", "Ag", "Ag", "Ag", "Ag", "Ag", "Ag", "Ag", "Ag", "Ag", "Ag", "Ag", "Ag", "Ag", "Ag", "Ag", "Ag", "Ag", "Ag", "Ag", "Ag", "Ag", "Ag", "Ag", "Ag", "Ag", "Ag", "Ag", "Ag", "Ag", "Ag", "Ag", "Ag", "Ag", "Ag", "Ag", "Ag", "Ag", "Ag", "Ag", "Ag", "Ag", "Ag", "Ag", "Ag", "Ag", "Ag", "Ag", "Ag", "Ag", "Ag", "Ag", "Ag", "Ag", "Ag", "Ag", "Ag", "Ag", "Ag", "Ag", "Ag", "Ag", "Ag", "Ag", "Ag", "Ag", "Ag", "Ag", "Ag", "Ag"], "cell": [[8.707596, -2.902532, 0.0], [2.902532, 8.707596, 0.0], [2.322026, 1.161013, 21.199068]], "positions": [[11.021211, 4.079211, 16.88076], [5.206446, 4.1582, 17.155065], [5.296016, 6.994522, 17.153913], [2.237293, 1.16633, 17.154943], [11.03289, 1.100667, 17.155405], [12.455213, 5.500447, 19.139728], [6.668747, 5.534104, 19.210138], [9.589259, 2.657854, 19.149111], [3.795747, 2.606174, 19.139265], [3.732892, 5.552141, 19.139755], [-0.008127, 0.016319, 0.010571], [8.709951, 0.014754, 0.010355], [8.705249, 2.922838, 0.026208], [5.210651, 4.075877, 21.194002], [2.883923, 5.822948, 0.010787], [1.460686, 1.498269, 2.080482], [10.183007, 1.446574, 2.080454], [10.120153, 4.392542, 2.080945], [4.32664, 4.340861, 2.071099], [7.247153, 1.464612, 2.010072], [2.894688, 2.919504, 4.33945], [2.883009, 5.898048, 4.064805], [11.678606, 5.832385, 4.065267], [8.619883, 0.004194, 4.066297], [8.709453, 2.840515, 4.065145], [4.288993, 7.327638, 14.664679], [9.570921, -0.274099, 14.938984], [9.044216, 3.734495, 14.664339], [11.366513, 2.102775, 14.664801], [4.868726, 3.152712, 14.665831], [9.279566, 1.719918, 12.680479], [2.859581, 2.92118, 12.670633], [11.018485, 4.080808, 12.609606], [4.670999, 5.236505, 12.680016], [12.765568, 6.440314, 12.679989], [11.311748, 2.048092, 10.610105], [4.931215, 3.218429, 10.609889], [4.352328, 7.274881, 10.625742], [9.563571, -0.276166, 10.594468], [8.984685, 3.780286, 10.610321], [4.636334, 5.278797, 8.539731], [1.150331, 0.558401, 8.540221], [9.2449, 1.762211, 8.540194], [2.897414, 2.917907, 8.610604], [11.056318, 4.077535, 8.549577], [9.626907, -0.328923, 6.555531], [9.047174, 3.846004, 6.554378], [2.549387, 4.89594, 6.555409], [4.871683, 3.26422, 6.555871], [4.344979, 7.272814, 6.281226], [5.216147, 1.176679, 16.88076], [11.01151, 7.060732, 17.155065], [8.198548, 1.189458, 17.153913], [8.042357, 4.068862, 17.154943], [8.130358, 6.905731, 17.155405], [6.650149, 2.597915, 19.139728], [9.571279, -0.27096, 19.210138], [6.686728, 8.462918, 19.149111], [9.600811, 5.508705, 19.139265], [6.635424, -0.252923, 19.139755], [5.796937, 2.918851, 0.010571], [5.807419, 5.819818, 0.010355], [2.900185, 0.020306, 0.026208], [11.015715, 6.978409, 21.194002], [5.786455, 0.017884, 0.010787], [7.26575, 4.400801, 2.080482], [7.280476, 7.251638, 2.080454], [4.315089, 1.49001, 2.080945], [7.229172, -1.464203, 2.071099], [4.344621, 7.269675, 2.010072], [8.699752, 5.822036, 4.33945], [5.785541, 0.092984, 4.064805], [5.873543, 2.929853, 4.065267], [5.717351, 5.809258, 4.066297], [2.904389, -0.062016, 4.065145], [7.191525, 1.522574, 14.664679], [6.668389, 5.530965, 14.938984], [3.239152, 0.831964, 14.664339], [8.463981, 7.907839, 14.664801], [10.673789, 6.055243, 14.665831], [6.377034, 7.524982, 12.680479], [8.664645, 5.823712, 12.670633], [5.213421, 1.178276, 12.609606], [7.573531, -0.568559, 12.680016], [6.960504, 3.537782, 12.679989], [5.506684, -0.85444, 10.610105], [10.736278, 6.120961, 10.609889], [7.25486, 1.469817, 10.625742], [6.661039, 5.528898, 10.594468], [3.179621, 0.877754, 10.610321], [7.538866, -0.526266, 8.539731], [6.955395, 3.460933, 8.540221], [6.342368, 7.567275, 8.540194], [8.702478, 5.820439, 8.610604], [5.251254, 1.175003, 8.549577], [6.724375, 5.476141, 6.555531], [3.24211, 0.943472, 6.554378], [5.451919, -0.909124, 6.555409], [10.676747, 6.166752, 6.555871], [7.247511, 1.46775, 6.281226]]}, "relaxed_by_dft_angstrom": {"symbols": ["Ag", "Ag", "Ag", "Ag", "Ag", "Ag", "Ag", "Ag", "Ag", "Ag", "Ag", "Ag", "Ag", "Ag", "Ag", "Ag", "Ag", "Ag", "Ag", "Ag", "Ag", "Ag", "Ag", "Ag", "Ag", "Ag", "Ag", "Ag", "Ag", "Ag", "Ag", "Ag", "Ag", "Ag", "Ag", "Ag", "Ag", "Ag", "Ag", "Ag", "Ag", "Ag", "Ag", "Ag", "Ag", "Ag", "Ag", "Ag", "Ag", "Ag", "Ag", "Ag", "Ag", "Ag", "Ag", "Ag", "Ag", "Ag", "Ag", "Ag", "Ag", "Ag", "Ag", "Ag", "Ag", "Ag", "Ag", "Ag", "Ag", "Ag", "Ag", "Ag", "Ag", "Ag", "Ag", "Ag", "Ag", "Ag", "Ag", "Ag", "Ag", "Ag", "Ag", "Ag", "Ag", "Ag", "Ag", "Ag", "Ag", "Ag", "Ag", "Ag", "Ag", "Ag", "Ag", "Ag", "Ag", "Ag", "Ag", "Ag"], "cell": [[8.707596, -2.902532, 0.0], [2.902532, 8.707596, 0.0], [2.322026, 1.161013, 21.199068]], "positions": [[11.021211, 4.079211, 16.88076], [5.206446, 4.1582, 17.155065], [5.296016, 6.994522, 17.153913], [2.237293, 1.16633, 17.154943], [11.03289, 1.100667, 17.155405], [12.455213, 5.500447, 19.139728], [6.668747, 5.534104, 19.210138], [9.58926, 2.657854, 19.149111], [3.795747, 2.606173, 19.139265], [3.732892, 5.552141, 19.139755], [-0.008127, 0.016319, 0.010571], [8.709951, 0.014754, 0.010355], [8.705249, 2.922838, 0.026208], [5.210651, 4.075877, 21.194002], [2.883923, 5.822948, 0.010787], [1.460686, 1.498269, 2.080482], [10.183007, 1.446574, 2.080455], [10.120153, 4.392542, 2.080945], [4.32664, 4.340861, 2.071099], [7.247153, 1.464611, 2.010072], [2.894688, 2.919504, 4.33945], [2.883009, 5.898048, 4.064805], [11.678607, 5.832385, 4.065267], [8.619883, 0.004194, 4.066297], [8.709453, 2.840515, 4.065145], [4.288993, 7.327638, 14.664679], [9.570921, -0.274099, 14.938984], [9.044217, 3.734495, 14.664339], [11.366513, 2.102775, 14.664801], [4.868726, 3.152711, 14.665831], [9.279566, 1.719918, 12.680479], [2.859581, 2.92118, 12.670633], [11.018485, 4.080808, 12.609606], [4.670999, 5.236505, 12.680016], [12.765568, 6.440314, 12.679989], [11.311748, 2.048092, 10.610105], [4.931215, 3.218429, 10.609889], [4.352328, 7.274881, 10.625742], [9.563571, -0.276166, 10.594468], [8.984685, 3.780286, 10.610321], [4.636334, 5.278797, 8.539731], [1.150331, 0.558401, 8.540221], [9.2449, 1.762211, 8.540194], [2.897414, 2.917907, 8.610604], [11.056318, 4.077535, 8.549577], [9.626907, -0.328923, 6.555531], [9.047174, 3.846004, 6.554379], [2.549387, 4.89594, 6.555409], [4.871683, 3.26422, 6.555871], [4.344979, 7.272814, 6.281226], [5.216147, 1.176679, 16.88076], [11.01151, 7.060732, 17.155065], [8.198548, 1.189458, 17.153913], [8.042357, 4.068862, 17.154943], [8.130358, 6.905731, 17.155405], [6.650149, 2.597915, 19.139728], [9.571279, -0.27096, 19.210138], [6.686728, 8.462918, 19.149111], [9.600811, 5.508705, 19.139265], [6.635424, -0.252923, 19.139755], [5.796937, 2.918851, 0.010571], [5.807419, 5.819818, 0.010355], [2.900185, 0.020306, 0.026208], [11.015715, 6.978409, 21.194002], [5.786455, 0.017884, 0.010787], [7.26575, 4.400801, 2.080482], [7.280475, 7.251638, 2.080455], [4.315089, 1.49001, 2.080945], [7.229172, -1.464203, 2.071099], [4.344621, 7.269675, 2.010072], [8.699752, 5.822036, 4.33945], [5.785541, 0.092984, 4.064805], [5.873543, 2.929853, 4.065267], [5.717351, 5.809258, 4.066297], [2.904389, -0.062017, 4.065145], [7.191525, 1.522574, 14.664679], [6.668389, 5.530965, 14.938984], [3.239153, 0.831963, 14.664339], [8.463981, 7.907839, 14.664801], [10.67379, 6.055243, 14.665831], [6.377034, 7.524982, 12.680479], [8.664645, 5.823712, 12.670633], [5.213421, 1.178276, 12.609606], [7.573531, -0.568559, 12.680016], [6.960504, 3.537782, 12.679989], [5.506684, -0.85444, 10.610105], [10.736279, 6.120961, 10.609889], [7.25486, 1.469817, 10.625742], [6.661039, 5.528898, 10.594468], [3.179621, 0.877754, 10.610321], [7.538866, -0.526267, 8.539731], [6.955395, 3.460933, 8.540221], [6.342368, 7.567275, 8.540194], [8.702478, 5.820439, 8.610604], [5.251254, 1.175003, 8.549577], [6.724375, 5.476141, 6.555531], [3.24211, 0.943472, 6.554379], [5.451919, -0.909124, 6.555409], [10.676747, 6.166752, 6.555871], [7.247511, 1.46775, 6.281226]]}}, {"cell": "Σ5(100) twist boundary with one Hg", "site": "in place of one Ag, 0.0 Å from site 2, 12 neighbours at 3.00–3.08 Å and the next at 4.05", "energy_from_the_grain_eV": -0.195, "k_mesh": [4, 4, 2], "energy_eV": -766613.0465698927, "stress_GPa": [[0.8661, -0.0255, 0.0034], [-0.0255, 0.9057, 0.0047], [0.0034, 0.0047, 0.1667]], "total_site_moment_bohr_magnetons": 0.0, "start_made_by": "relaxation in the learned potential PET-OMat", "start_angstrom": {"symbols": ["Ag", "Ag", "Ag", "Ag", "Ag", "Ag", "Ag", "Ag", "Ag", "Ag", "Ag", "Ag", "Ag", "Ag", "Ag", "Ag", "Ag", "Ag", "Ag", "Ag", "Ag", "Ag", "Ag", "Ag", "Ag", "Ag", "Ag", "Ag", "Ag", "Ag", "Ag", "Ag", "Ag", "Ag", "Ag", "Ag", "Ag", "Ag", "Ag", "Ag", "Ag", "Ag", "Ag", "Ag", "Ag", "Ag", "Ag", "Ag", "Ag", "Ag", "Hg", "Ag", "Ag", "Ag", "Ag", "Ag", "Ag", "Ag", "Ag", "Ag", "Ag", "Ag", "Ag", "Ag", "Ag", "Ag", "Ag", "Ag", "Ag", "Ag", "Ag", "Ag", "Ag", "Ag", "Ag", "Ag", "Ag", "Ag", "Ag", "Ag", "Ag", "Ag", "Ag", "Ag", "Ag", "Ag", "Ag", "Ag", "Ag", "Ag", "Ag", "Ag", "Ag", "Ag", "Ag", "Ag", "Ag", "Ag", "Ag", "Ag"], "cell": [[8.707596, -2.902532, 0.0], [2.902532, 8.707596, 0.0], [2.322026, 1.161013, 21.199068]], "positions": [[11.023119, 4.08563, 16.888255], [5.208699, 4.196579, 17.152744], [5.294611, 7.0126, 17.160243], [2.214275, 1.178421, 17.15768], [11.041306, 1.116531, 17.16601], [12.456478, 5.510288, 19.153949], [6.670784, 5.544541, 19.220706], [9.594693, 2.668188, 19.164597], [3.791142, 2.628435, 19.166606], [3.736364, 5.56539, 19.153273], [-0.007557, 0.028186, 0.024975], [8.712052, 0.026783, 0.026379], [8.708631, 2.932747, 0.040384], [5.215433, 4.088303, 21.207994], [2.884409, 5.83159, 0.027011], [1.464619, 1.509116, 2.091654], [10.18641, 1.455971, 2.092548], [10.123118, 4.40291, 2.093105], [4.328559, 4.350499, 2.083564], [7.248851, 1.474545, 2.021869], [2.896824, 2.925094, 4.347501], [2.883198, 5.908458, 4.075833], [11.68216, 5.844128, 4.074103], [8.621591, 0.014574, 4.074288], [8.710185, 2.84901, 4.070547], [4.285342, 7.322612, 14.666615], [9.5707, -0.274064, 14.934808], [9.042595, 3.729413, 14.670019], [11.363553, 2.100777, 14.66658], [4.870689, 3.171531, 14.647052], [9.282522, 1.720804, 12.673758], [2.855613, 2.920005, 12.663937], [11.015766, 4.078768, 12.610713], [4.66607, 5.238064, 12.673817], [12.75935, 6.43429, 12.675504], [11.309662, 2.046566, 10.607402], [4.929463, 3.217004, 10.60708], [4.349729, 7.271352, 10.623817], [9.561813, -0.279638, 10.592115], [8.98465, 3.777732, 10.607462], [4.635237, 5.276412, 8.539496], [1.149322, 0.554045, 8.541044], [9.243896, 1.757782, 8.540309], [2.89554, 2.91521, 8.612959], [11.055924, 4.073523, 8.549805], [9.626242, -0.335021, 6.559428], [9.04629, 3.842867, 6.560014], [2.548583, 4.891624, 6.558513], [4.869904, 3.258129, 6.563559], [4.345452, 7.272778, 6.285048], [5.219556, 1.183905, 16.86781], [11.010088, 7.064176, 17.162014], [8.231122, 1.201854, 17.150883], [8.051936, 4.075516, 17.165943], [8.134392, 6.887478, 17.156524], [6.666053, 2.616686, 19.165315], [9.573163, -0.260759, 19.221049], [6.678008, 8.463842, 19.177032], [9.605501, 5.51657, 19.154669], [6.647981, -0.254687, 19.164428], [5.801273, 2.930486, 0.0266], [5.808978, 5.827145, 0.024541], [2.904284, 0.030271, 0.04172], [11.019833, 6.986743, 21.210091], [5.791888, 0.026577, 0.02527], [7.268132, 4.411041, 2.092004], [7.283638, 7.261114, 2.092279], [4.318781, 1.500341, 2.09334], [7.231737, -1.454176, 2.083279], [4.345762, 7.27966, 2.020281], [8.701484, 5.828723, 4.347846], [5.786739, 0.103121, 4.075898], [5.876748, 2.941628, 4.075598], [5.718352, 5.820117, 4.073161], [2.905653, -0.053659, 4.0713], [7.209499, 1.513103, 14.642755], [6.668594, 5.531466, 14.934863], [3.215437, 0.831916, 14.646185], [8.45581, 7.884885, 14.642996], [10.670707, 6.052607, 14.6716], [6.372972, 7.52044, 12.673137], [8.666697, 5.816433, 12.665339], [5.210709, 1.176572, 12.60195], [7.574465, -0.573877, 12.67309], [6.961151, 3.538324, 12.674593], [5.506037, -0.858029, 10.607972], [10.73515, 6.117045, 10.607038], [7.254926, 1.46781, 10.624384], [6.659946, 5.526055, 10.592125], [3.177358, 0.874294, 10.607707], [7.537798, -0.529236, 8.540703], [6.955004, 3.457711, 8.542207], [6.341496, 7.562658, 8.54136], [8.70102, 5.81749, 8.611823], [5.251123, 1.17103, 8.553081], [6.723675, 5.47013, 6.55829], [3.241462, 0.94089, 6.560933], [5.449853, -0.912246, 6.559778], [10.674358, 6.16238, 6.561673], [7.247884, 1.467356, 6.286376]]}, "relaxed_by_dft_angstrom": {"symbols": ["Ag", "Ag", "Ag", "Ag", "Ag", "Ag", "Ag", "Ag", "Ag", "Ag", "Ag", "Ag", "Ag", "Ag", "Ag", "Ag", "Ag", "Ag", "Ag", "Ag", "Ag", "Ag", "Ag", "Ag", "Ag", "Ag", "Ag", "Ag", "Ag", "Ag", "Ag", "Ag", "Ag", "Ag", "Ag", "Ag", "Ag", "Ag", "Ag", "Ag", "Ag", "Ag", "Ag", "Ag", "Ag", "Ag", "Ag", "Ag", "Ag", "Ag", "Hg", "Ag", "Ag", "Ag", "Ag", "Ag", "Ag", "Ag", "Ag", "Ag", "Ag", "Ag", "Ag", "Ag", "Ag", "Ag", "Ag", "Ag", "Ag", "Ag", "Ag", "Ag", "Ag", "Ag", "Ag", "Ag", "Ag", "Ag", "Ag", "Ag", "Ag", "Ag", "Ag", "Ag", "Ag", "Ag", "Ag", "Ag", "Ag", "Ag", "Ag", "Ag", "Ag", "Ag", "Ag", "Ag", "Ag", "Ag", "Ag", "Ag"], "cell": [[8.707596, -2.902532, 0.0], [2.902532, 8.707596, 0.0], [2.322026, 1.161013, 21.199068]], "positions": [[11.023119, 4.08563, 16.888255], [5.208699, 4.196579, 17.152744], [5.294611, 7.0126, 17.160243], [2.214275, 1.178421, 17.15768], [11.041306, 1.116531, 17.16601], [12.456478, 5.510288, 19.153949], [6.670784, 5.544541, 19.220706], [9.594693, 2.668188, 19.164597], [3.791142, 2.628435, 19.166606], [3.736364, 5.56539, 19.153273], [-0.007557, 0.028186, 0.024975], [8.712052, 0.026783, 0.026379], [8.708631, 2.932747, 0.040384], [5.215433, 4.088303, 21.207994], [2.884409, 5.83159, 0.027011], [1.464619, 1.509116, 2.091654], [10.18641, 1.455971, 2.092548], [10.123118, 4.40291, 2.093105], [4.328559, 4.350499, 2.083564], [7.248851, 1.474545, 2.021869], [2.896824, 2.925094, 4.347501], [2.883198, 5.908458, 4.075833], [11.68216, 5.844128, 4.074103], [8.621591, 0.014574, 4.074288], [8.710185, 2.84901, 4.070547], [4.285342, 7.322612, 14.666615], [9.5707, -0.274064, 14.934808], [9.042595, 3.729413, 14.670019], [11.363553, 2.100777, 14.66658], [4.870689, 3.171531, 14.647052], [9.282522, 1.720804, 12.673758], [2.855613, 2.920005, 12.663937], [11.015766, 4.078768, 12.610713], [4.66607, 5.238064, 12.673817], [12.75935, 6.43429, 12.675504], [11.309662, 2.046566, 10.607402], [4.929463, 3.217004, 10.60708], [4.349729, 7.271352, 10.623817], [9.561813, -0.279638, 10.592115], [8.98465, 3.777732, 10.607462], [4.635237, 5.276412, 8.539496], [1.149322, 0.554045, 8.541044], [9.243896, 1.757782, 8.540309], [2.89554, 2.91521, 8.612959], [11.055924, 4.073523, 8.549805], [9.626242, -0.335021, 6.559428], [9.04629, 3.842867, 6.560014], [2.548583, 4.891624, 6.558513], [4.869904, 3.258129, 6.563559], [4.345452, 7.272778, 6.285048], [5.219556, 1.183905, 16.86781], [11.010088, 7.064176, 17.162014], [8.231122, 1.201854, 17.150883], [8.051936, 4.075516, 17.165943], [8.134392, 6.887478, 17.156524], [6.666053, 2.616686, 19.165315], [9.573163, -0.260759, 19.221049], [6.678008, 8.463842, 19.177032], [9.605501, 5.51657, 19.154669], [6.647981, -0.254687, 19.164428], [5.801273, 2.930486, 0.0266], [5.808978, 5.827145, 0.024541], [2.904284, 0.030271, 0.04172], [11.019833, 6.986743, 21.210091], [5.791888, 0.026577, 0.02527], [7.268132, 4.411041, 2.092004], [7.283638, 7.261114, 2.092279], [4.318781, 1.500341, 2.09334], [7.231737, -1.454176, 2.083279], [4.345762, 7.27966, 2.020281], [8.701484, 5.828723, 4.347846], [5.786739, 0.103121, 4.075898], [5.876748, 2.941628, 4.075598], [5.718352, 5.820117, 4.073161], [2.905653, -0.053659, 4.0713], [7.209499, 1.513103, 14.642755], [6.668594, 5.531466, 14.934863], [3.215437, 0.831916, 14.646185], [8.45581, 7.884885, 14.642996], [10.670707, 6.052607, 14.6716], [6.372972, 7.52044, 12.673137], [8.666697, 5.816433, 12.665339], [5.210709, 1.176572, 12.60195], [7.574465, -0.573877, 12.67309], [6.961151, 3.538324, 12.674593], [5.506037, -0.858029, 10.607972], [10.73515, 6.117045, 10.607038], [7.254926, 1.46781, 10.624384], [6.659946, 5.526055, 10.592125], [3.177358, 0.874294, 10.607707], [7.537798, -0.529236, 8.540703], [6.955004, 3.457711, 8.542207], [6.341496, 7.562658, 8.54136], [8.70102, 5.81749, 8.611823], [5.251123, 1.17103, 8.553081], [6.723675, 5.47013, 6.55829], [3.241462, 0.94089, 6.560933], [5.449853, -0.912246, 6.559778], [10.674358, 6.16238, 6.561673], [7.247884, 1.467356, 6.286376]]}}, {"cell": "Σ5(100) twist boundary with one Hg", "site": "in place of one Ag, 0.1 Å from site 1, with like sites only 2.71 Å apart, 10 neighbours at 2.73–3.07 Å and the next at 3.62", "energy_from_the_grain_eV": -0.158, "k_mesh": [4, 4, 2], "energy_eV": -766613.0098050368, "stress_GPa": [[0.8365, -0.0278, -0.0678], [-0.0278, 0.8869, 0.0135], [-0.0678, 0.0135, 0.1492]], "total_site_moment_bohr_magnetons": 0.0, "start_made_by": "relaxation in the learned potential PET-OMat", "start_angstrom": {"symbols": ["Ag", "Ag", "Hg", "Ag", "Ag", "Ag", "Ag", "Ag", "Ag", "Ag", "Ag", "Ag", "Ag", "Ag", "Ag", "Ag", "Ag", "Ag", "Ag", "Ag", "Ag", "Ag", "Ag", "Ag", "Ag", "Ag", "Ag", "Ag", "Ag", "Ag", "Ag", "Ag", "Ag", "Ag", "Ag", "Ag", "Ag", "Ag", "Ag", "Ag", "Ag", "Ag", "Ag", "Ag", "Ag", "Ag", "Ag", "Ag", "Ag", "Ag", "Ag", "Ag", "Ag", "Ag", "Ag", "Ag", "Ag", "Ag", "Ag", "Ag", "Ag", "Ag", "Ag", "Ag", "Ag", "Ag", "Ag", "Ag", "Ag", "Ag", "Ag", "Ag", "Ag", "Ag", "Ag", "Ag", "Ag", "Ag", "Ag", "Ag", "Ag", "Ag", "Ag", "Ag", "Ag", "Ag", "Ag", "Ag", "Ag", "Ag", "Ag", "Ag", "Ag", "Ag", "Ag", "Ag", "Ag", "Ag", "Ag", "Ag"], "cell": [[8.707596, -2.902532, 0.0], [2.902532, 8.707596, 0.0], [2.322026, 1.161013, 21.199068]], "positions": [[10.996331, 4.074978, 16.878494], [5.256437, 4.10732, 17.178504], [5.352195, 7.005335, 17.099389], [2.297496, 1.211561, 17.179379], [11.078734, 1.109383, 17.154617], [12.503359, 5.505726, 19.167467], [6.72927, 5.521869, 19.225077], [9.631479, 2.648215, 19.162574], [3.837851, 2.608072, 19.165282], [3.769126, 5.539177, 19.162618], [0.037668, 0.013408, 0.022464], [8.749565, 0.010934, 0.03363], [8.752375, 2.918399, 0.041399], [5.256056, 4.07152, 21.207183], [2.932626, 5.817731, 0.027525], [1.503339, 1.490285, 2.093662], [10.22555, 1.442846, 2.090811], [10.163063, 4.390274, 2.098412], [4.370357, 4.332951, 2.081662], [7.285813, 1.466144, 2.023783], [2.911613, 2.915494, 4.346722], [2.930499, 5.889774, 4.067243], [11.715698, 5.832814, 4.084456], [8.654644, 0.00311, 4.064898], [8.757527, 2.830458, 4.082363], [4.217632, 7.343726, 14.635525], [9.545807, -0.270175, 14.934698], [9.004363, 3.747334, 14.651408], [11.303729, 2.108168, 14.648404], [4.811587, 3.163651, 14.677917], [9.23067, 1.729483, 12.672356], [2.817478, 2.934828, 12.659547], [10.968804, 4.101271, 12.604776], [4.625972, 5.243587, 12.677682], [12.708627, 6.4594, 12.676378], [11.269334, 2.062978, 10.608983], [4.890086, 3.231147, 10.60712], [4.306845, 7.287209, 10.625326], [9.520045, -0.264029, 10.590288], [8.942707, 3.793279, 10.60801], [4.592763, 5.289866, 8.5385], [1.108376, 0.568036, 8.545451], [9.207186, 1.774444, 8.544387], [2.861792, 2.933556, 8.612445], [11.01759, 4.090246, 8.547828], [9.594947, -0.318691, 6.569544], [8.999799, 3.860471, 6.568674], [2.501351, 4.909431, 6.550036], [4.837403, 3.275853, 6.552753], [4.327703, 7.275965, 6.288129], [5.249712, 1.165216, 16.890107], [11.089281, 7.049842, 17.171032], [8.238657, 1.182611, 17.148134], [8.07915, 4.048605, 17.170398], [8.247163, 6.873446, 17.134301], [6.6984, 2.582015, 19.160259], [9.613694, -0.26291, 19.226756], [6.754594, 8.463056, 19.167343], [9.653454, 5.498107, 19.158522], [6.688607, -0.263745, 19.147397], [5.843134, 2.911792, 0.026722], [5.854994, 5.812519, 0.02449], [2.948283, 0.014495, 0.043126], [11.060947, 6.974124, 21.211035], [5.829515, 0.012754, 0.028083], [7.31046, 4.392107, 2.095172], [7.321974, 7.246432, 2.090172], [4.355709, 1.487691, 2.09777], [7.270446, -1.472264, 2.082863], [4.385222, 7.269618, 2.021935], [8.71666, 5.817167, 4.347914], [5.829621, 0.085113, 4.067302], [5.911308, 2.930606, 4.086488], [5.75426, 5.808261, 4.064582], [2.950242, -0.071209, 4.080846], [7.154468, 1.537573, 14.678658], [6.66167, 5.505929, 14.902101], [3.186646, 0.85246, 14.647687], [8.397278, 7.934368, 14.646362], [10.596388, 6.084739, 14.685008], [6.325918, 7.539264, 12.667563], [8.619619, 5.84037, 12.658883], [5.17291, 1.198747, 12.606957], [7.526814, -0.550488, 12.682097], [6.915728, 3.543602, 12.678346], [5.463521, -0.837983, 10.60852], [10.691425, 6.137303, 10.606996], [7.211788, 1.480794, 10.62187], [6.616981, 5.538825, 10.592123], [3.136098, 0.89181, 10.609043], [7.496142, -0.515216, 8.535596], [6.913218, 3.469923, 8.544566], [6.303395, 7.579753, 8.5476], [8.665379, 5.836022, 8.612792], [5.21233, 1.186626, 8.546886], [6.689545, 5.487426, 6.571301], [3.196232, 0.956061, 6.567859], [5.404617, -0.897383, 6.550498], [10.643413, 6.177094, 6.552294], [7.229796, 1.470122, 6.287377]]}, "relaxed_by_dft_angstrom": {"symbols": ["Ag", "Ag", "Hg", "Ag", "Ag", "Ag", "Ag", "Ag", "Ag", "Ag", "Ag", "Ag", "Ag", "Ag", "Ag", "Ag", "Ag", "Ag", "Ag", "Ag", "Ag", "Ag", "Ag", "Ag", "Ag", "Ag", "Ag", "Ag", "Ag", "Ag", "Ag", "Ag", "Ag", "Ag", "Ag", "Ag", "Ag", "Ag", "Ag", "Ag", "Ag", "Ag", "Ag", "Ag", "Ag", "Ag", "Ag", "Ag", "Ag", "Ag", "Ag", "Ag", "Ag", "Ag", "Ag", "Ag", "Ag", "Ag", "Ag", "Ag", "Ag", "Ag", "Ag", "Ag", "Ag", "Ag", "Ag", "Ag", "Ag", "Ag", "Ag", "Ag", "Ag", "Ag", "Ag", "Ag", "Ag", "Ag", "Ag", "Ag", "Ag", "Ag", "Ag", "Ag", "Ag", "Ag", "Ag", "Ag", "Ag", "Ag", "Ag", "Ag", "Ag", "Ag", "Ag", "Ag", "Ag", "Ag", "Ag", "Ag"], "cell": [[8.707596, -2.902532, 0.0], [2.902532, 8.707596, 0.0], [2.322026, 1.161013, 21.199068]], "positions": [[10.996331, 4.074978, 16.878494], [5.256437, 4.10732, 17.178504], [5.352195, 7.005335, 17.099389], [2.297496, 1.211561, 17.179379], [11.078734, 1.109383, 17.154617], [12.503359, 5.505726, 19.167467], [6.72927, 5.521869, 19.225077], [9.631479, 2.648215, 19.162574], [3.837851, 2.608072, 19.165282], [3.769126, 5.539177, 19.162618], [0.037668, 0.013408, 0.022464], [8.749565, 0.010934, 0.03363], [8.752375, 2.918399, 0.041399], [5.256056, 4.07152, 21.207183], [2.932626, 5.817731, 0.027525], [1.503339, 1.490285, 2.093662], [10.22555, 1.442846, 2.090811], [10.163063, 4.390274, 2.098412], [4.370357, 4.332951, 2.081662], [7.285813, 1.466144, 2.023783], [2.911613, 2.915494, 4.346722], [2.930499, 5.889774, 4.067243], [11.715698, 5.832814, 4.084456], [8.654644, 0.00311, 4.064898], [8.757527, 2.830458, 4.082363], [4.217632, 7.343726, 14.635525], [9.545807, -0.270175, 14.934698], [9.004363, 3.747334, 14.651408], [11.303729, 2.108168, 14.648404], [4.811587, 3.163651, 14.677917], [9.23067, 1.729483, 12.672356], [2.817478, 2.934828, 12.659547], [10.968804, 4.101271, 12.604776], [4.625972, 5.243587, 12.677682], [12.708627, 6.4594, 12.676378], [11.269334, 2.062978, 10.608983], [4.890086, 3.231147, 10.60712], [4.306845, 7.287209, 10.625326], [9.520045, -0.264029, 10.590288], [8.942707, 3.793279, 10.60801], [4.592763, 5.289866, 8.5385], [1.108376, 0.568036, 8.545451], [9.207186, 1.774444, 8.544387], [2.861792, 2.933556, 8.612445], [11.01759, 4.090246, 8.547828], [9.594947, -0.318691, 6.569544], [8.999799, 3.860471, 6.568674], [2.501351, 4.909431, 6.550036], [4.837403, 3.275853, 6.552753], [4.327703, 7.275965, 6.288129], [5.249712, 1.165216, 16.890107], [11.089281, 7.049842, 17.171032], [8.238657, 1.182611, 17.148134], [8.07915, 4.048605, 17.170398], [8.247163, 6.873446, 17.134301], [6.6984, 2.582015, 19.160259], [9.613694, -0.26291, 19.226756], [6.754594, 8.463056, 19.167343], [9.653454, 5.498107, 19.158522], [6.688607, -0.263745, 19.147397], [5.843134, 2.911792, 0.026722], [5.854994, 5.812519, 0.02449], [2.948283, 0.014495, 0.043126], [11.060947, 6.974124, 21.211035], [5.829515, 0.012754, 0.028083], [7.31046, 4.392107, 2.095172], [7.321974, 7.246432, 2.090172], [4.355709, 1.487691, 2.09777], [7.270446, -1.472264, 2.082863], [4.385222, 7.269618, 2.021935], [8.71666, 5.817167, 4.347914], [5.829621, 0.085113, 4.067302], [5.911308, 2.930606, 4.086488], [5.75426, 5.808261, 4.064582], [2.950242, -0.071209, 4.080846], [7.154468, 1.537573, 14.678658], [6.66167, 5.505929, 14.902101], [3.186646, 0.85246, 14.647687], [8.397278, 7.934368, 14.646362], [10.596388, 6.084739, 14.685008], [6.325918, 7.539264, 12.667563], [8.619619, 5.84037, 12.658883], [5.17291, 1.198747, 12.606957], [7.526814, -0.550488, 12.682097], [6.915728, 3.543602, 12.678346], [5.463521, -0.837983, 10.60852], [10.691425, 6.137303, 10.606996], [7.211788, 1.480794, 10.62187], [6.616981, 5.538825, 10.592123], [3.136098, 0.89181, 10.609043], [7.496142, -0.515216, 8.535596], [6.913218, 3.469923, 8.544566], [6.303395, 7.579753, 8.5476], [8.665379, 5.836022, 8.612792], [5.21233, 1.186626, 8.546886], [6.689545, 5.487426, 6.571301], [3.196232, 0.956061, 6.567859], [5.404617, -0.897383, 6.550498], [10.643413, 6.177094, 6.552294], [7.229796, 1.470122, 6.287377]]}}, {"cell": "Σ5(100) twist boundary with one Hg", "site": "in place of one Ag, 0.0 Å from site 3, with like sites only 2.85 Å apart, 12 neighbours at 2.87–3.06 Å and the next at 4.01", "energy_from_the_grain_eV": -0.024, "k_mesh": [4, 4, 2], "energy_eV": -766612.8751746222, "stress_GPa": [[0.8512, -0.0277, -0.0229], [-0.0277, 0.9016, -0.0216], [-0.0229, -0.0216, 0.1196]], "total_site_moment_bohr_magnetons": 0.0, "start_made_by": "relaxation in the learned potential PET-OMat", "start_angstrom": {"symbols": ["Ag", "Ag", "Ag", "Ag", "Ag", "Ag", "Ag", "Ag", "Ag", "Ag", "Ag", "Ag", "Ag", "Ag", "Ag", "Ag", "Ag", "Ag", "Ag", "Ag", "Ag", "Ag", "Ag", "Ag", "Ag", "Ag", "Ag", "Ag", "Ag", "Ag", "Ag", "Ag", "Ag", "Ag", "Ag", "Ag", "Ag", "Ag", "Ag", "Ag", "Ag", "Hg", "Ag", "Ag", "Ag", "Ag", "Ag", "Ag", "Ag", "Ag", "Ag", "Ag", "Ag", "Ag", "Ag", "Ag", "Ag", "Ag", "Ag", "Ag", "Ag", "Ag", "Ag", "Ag", "Ag", "Ag", "Ag", "Ag", "Ag", "Ag", "Ag", "Ag", "Ag", "Ag", "Ag", "Ag", "Ag", "Ag", "Ag", "Ag", "Ag", "Ag", "Ag", "Ag", "Ag", "Ag", "Ag", "Ag", "Ag", "Ag", "Ag", "Ag", "Ag", "Ag", "Ag", "Ag", "Ag", "Ag", "Ag", "Ag"], "cell": [[8.707596, -2.902532, 0.0], [2.902532, 8.707596, 0.0], [2.322026, 1.161013, 21.199068]], "positions": [[11.017456, 4.073483, 16.888787], [5.202234, 4.14396, 17.170532], [5.289986, 6.974313, 17.165409], [2.227379, 1.145839, 17.158119], [11.029164, 1.084488, 17.158678], [12.44943, 5.483761, 19.145847], [6.665488, 5.518, 19.215399], [9.583925, 2.641106, 19.152136], [3.786903, 2.587154, 19.143167], [3.724668, 5.535772, 19.144799], [-0.015901, -0.002142, 0.012896], [8.702214, -0.002776, 0.011267], [8.697445, 2.90402, 0.027585], [5.201561, 4.059151, 21.193552], [2.876689, 5.805129, 0.011762], [1.451187, 1.482258, 2.077972], [10.171671, 1.428093, 2.080176], [10.108634, 4.372518, 2.075723], [4.31848, 4.321228, 2.065875], [7.239327, 1.443964, 2.00786], [2.886833, 2.921311, 4.328337], [2.872876, 5.880579, 4.054044], [11.666879, 5.808131, 4.048022], [8.599262, -0.022514, 4.065001], [8.700809, 2.819905, 4.067878], [4.29607, 7.356423, 14.680301], [9.570895, -0.260036, 14.951772], [9.053402, 3.762001, 14.674222], [11.375394, 2.12328, 14.683325], [4.874794, 3.173727, 14.674078], [9.285822, 1.744076, 12.702032], [2.867293, 2.949638, 12.685168], [11.027222, 4.097127, 12.62623], [4.683087, 5.260131, 12.699743], [12.772218, 6.466159, 12.694444], [11.322052, 2.070322, 10.625741], [4.945153, 3.247153, 10.625478], [4.366445, 7.282352, 10.655608], [9.569227, -0.233648, 10.620296], [8.991469, 3.800767, 10.626513], [4.654763, 5.306779, 8.551146], [1.163102, 0.56832, 8.525199], [9.249487, 1.788823, 8.546992], [2.927136, 2.962103, 8.613241], [11.041731, 4.07771, 8.559401], [9.642796, -0.278333, 6.539981], [9.047456, 3.86182, 6.546358], [2.561449, 4.925214, 6.561083], [4.894181, 3.319571, 6.544576], [4.356868, 7.256008, 6.245856], [5.209786, 1.169914, 16.890938], [11.007277, 7.047274, 17.168753], [8.19141, 1.169135, 17.169311], [8.032753, 4.047476, 17.159917], [8.126954, 6.889711, 17.15775], [6.642795, 2.581535, 19.14757], [9.567277, -0.287856, 19.216053], [6.680755, 8.446252, 19.152036], [9.59382, 5.489866, 19.141235], [6.625964, -0.270711, 19.145946], [5.791051, 2.900525, 0.011459], [5.800856, 5.799742, 0.011764], [2.891034, 0.00191, 0.027731], [11.006612, 6.95898, 21.193823], [5.777126, -0.000879, 0.011762], [7.257913, 4.3793, 2.08275], [7.268864, 7.227995, 2.079789], [4.303339, 1.470379, 2.074497], [7.217255, -1.481967, 2.064585], [4.339525, 7.247694, 2.006869], [8.689951, 5.811986, 4.331051], [5.768524, 0.073151, 4.057404], [5.860735, 2.898629, 4.055077], [5.706424, 5.775276, 4.070454], [2.89134, -0.081527, 4.058007], [7.197684, 1.552018, 14.685284], [6.669715, 5.543611, 14.950937], [3.246315, 0.860507, 14.670507], [8.47023, 7.929571, 14.68199], [10.679776, 6.076296, 14.672091], [6.388774, 7.549504, 12.697344], [8.668147, 5.847587, 12.687985], [5.228108, 1.202716, 12.627361], [7.577879, -0.540145, 12.696701], [6.970418, 3.559932, 12.693268], [5.517712, -0.827479, 10.622772], [10.725592, 6.141748, 10.644426], [7.262466, 1.497886, 10.63726], [6.675744, 5.550946, 10.609874], [3.205498, 0.91009, 10.640133], [7.531259, -0.487641, 8.544297], [6.966042, 3.489198, 8.544848], [6.381908, 7.5859, 8.551323], [8.71361, 5.838058, 8.618231], [5.262292, 1.214524, 8.555662], [6.742974, 5.514423, 6.560383], [3.301253, 0.986513, 6.511221], [5.466261, -0.881935, 6.563136], [10.65768, 6.196019, 6.524364], [7.247268, 1.484185, 6.280003]]}, "relaxed_by_dft_angstrom": {"symbols": ["Ag", "Ag", "Ag", "Ag", "Ag", "Ag", "Ag", "Ag", "Ag", "Ag", "Ag", "Ag", "Ag", "Ag", "Ag", "Ag", "Ag", "Ag", "Ag", "Ag", "Ag", "Ag", "Ag", "Ag", "Ag", "Ag", "Ag", "Ag", "Ag", "Ag", "Ag", "Ag", "Ag", "Ag", "Ag", "Ag", "Ag", "Ag", "Ag", "Ag", "Ag", "Hg", "Ag", "Ag", "Ag", "Ag", "Ag", "Ag", "Ag", "Ag", "Ag", "Ag", "Ag", "Ag", "Ag", "Ag", "Ag", "Ag", "Ag", "Ag", "Ag", "Ag", "Ag", "Ag", "Ag", "Ag", "Ag", "Ag", "Ag", "Ag", "Ag", "Ag", "Ag", "Ag", "Ag", "Ag", "Ag", "Ag", "Ag", "Ag", "Ag", "Ag", "Ag", "Ag", "Ag", "Ag", "Ag", "Ag", "Ag", "Ag", "Ag", "Ag", "Ag", "Ag", "Ag", "Ag", "Ag", "Ag", "Ag", "Ag"], "cell": [[8.707596, -2.902532, 0.0], [2.902532, 8.707596, 0.0], [2.322026, 1.161013, 21.199068]], "positions": [[11.017456, 4.073483, 16.888787], [5.202234, 4.14396, 17.170532], [5.289986, 6.974313, 17.165409], [2.227379, 1.145839, 17.158119], [11.029164, 1.084488, 17.158678], [12.44943, 5.483761, 19.145847], [6.665488, 5.518, 19.215399], [9.583925, 2.641106, 19.152136], [3.786903, 2.587154, 19.143167], [3.724668, 5.535772, 19.144799], [-0.015901, -0.002142, 0.012896], [8.702214, -0.002776, 0.011267], [8.697445, 2.90402, 0.027585], [5.201561, 4.059151, 21.193552], [2.876689, 5.805129, 0.011762], [1.451187, 1.482258, 2.077972], [10.171671, 1.428093, 2.080176], [10.108634, 4.372518, 2.075723], [4.31848, 4.321228, 2.065875], [7.239327, 1.443964, 2.00786], [2.886833, 2.921311, 4.328337], [2.872876, 5.880579, 4.054044], [11.666879, 5.808131, 4.048022], [8.599262, -0.022514, 4.065001], [8.700809, 2.819905, 4.067878], [4.29607, 7.356423, 14.680301], [9.570895, -0.260036, 14.951772], [9.053402, 3.762001, 14.674222], [11.375394, 2.12328, 14.683325], [4.874794, 3.173727, 14.674078], [9.285822, 1.744076, 12.702032], [2.867293, 2.949638, 12.685168], [11.027222, 4.097127, 12.62623], [4.683087, 5.260131, 12.699743], [12.772218, 6.466159, 12.694444], [11.322052, 2.070322, 10.625741], [4.945153, 3.247153, 10.625478], [4.366445, 7.282352, 10.655608], [9.569227, -0.233648, 10.620296], [8.991469, 3.800767, 10.626513], [4.654763, 5.306779, 8.551146], [1.163102, 0.56832, 8.525199], [9.249487, 1.788823, 8.546992], [2.927136, 2.962103, 8.613241], [11.041731, 4.07771, 8.559401], [9.642796, -0.278333, 6.539981], [9.047456, 3.86182, 6.546358], [2.561449, 4.925214, 6.561083], [4.894181, 3.319571, 6.544576], [4.356868, 7.256008, 6.245856], [5.209786, 1.169914, 16.890938], [11.007277, 7.047274, 17.168753], [8.19141, 1.169135, 17.169311], [8.032753, 4.047476, 17.159917], [8.126954, 6.889711, 17.15775], [6.642795, 2.581535, 19.14757], [9.567277, -0.287856, 19.216053], [6.680755, 8.446252, 19.152036], [9.59382, 5.489866, 19.141235], [6.625964, -0.270711, 19.145946], [5.791051, 2.900525, 0.011459], [5.800856, 5.799742, 0.011764], [2.891034, 0.00191, 0.027731], [11.006612, 6.95898, 21.193823], [5.777126, -0.000879, 0.011762], [7.257913, 4.3793, 2.08275], [7.268864, 7.227995, 2.079789], [4.303339, 1.470379, 2.074497], [7.217255, -1.481967, 2.064585], [4.339525, 7.247694, 2.006869], [8.689951, 5.811986, 4.331051], [5.768524, 0.073151, 4.057404], [5.860735, 2.898629, 4.055077], [5.706424, 5.775276, 4.070454], [2.89134, -0.081527, 4.058007], [7.197684, 1.552018, 14.685284], [6.669715, 5.543611, 14.950937], [3.246315, 0.860507, 14.670507], [8.47023, 7.929571, 14.68199], [10.679776, 6.076296, 14.672091], [6.388774, 7.549504, 12.697344], [8.668147, 5.847587, 12.687985], [5.228108, 1.202716, 12.627361], [7.577879, -0.540145, 12.696701], [6.970418, 3.559932, 12.693268], [5.517712, -0.827479, 10.622772], [10.725592, 6.141748, 10.644426], [7.262466, 1.497886, 10.63726], [6.675744, 5.550946, 10.609874], [3.205498, 0.91009, 10.640133], [7.531259, -0.487641, 8.544297], [6.966042, 3.489198, 8.544848], [6.381908, 7.5859, 8.551323], [8.71361, 5.838058, 8.618231], [5.262292, 1.214524, 8.555662], [6.742974, 5.514423, 6.560383], [3.301253, 0.986513, 6.511221], [5.466261, -0.881935, 6.563136], [10.65768, 6.196019, 6.524364], [7.247268, 1.484185, 6.280003]]}}], "run_times": ["r²SCAN equation of state in the DFT code (1 atoms): 14 s on 16 vCPUs (Intel Xeon).", "vibrations with the learned potential PET-OMat (108 atoms): 63 s on 16 vCPUs (Intel Xeon).", "search for sites, and vibrations, with the learned potential PET-OMat, 4 runs (88 to 108 atoms): 80 to 281 s each on 16 vCPUs (AMD EPYC, Intel Xeon).", "r²SCAN relaxation, 15 runs (88 to 108 atoms): 82 to 787 s each on 16 vCPUs (AMD EPYC, Intel Xeon).", "search for the boundary's structure with the learned potential PET-OMat, 3 runs (88 to 100 atoms): 48 to 56 s each on 16 vCPUs (Intel Xeon)."]}